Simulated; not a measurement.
{"material": "RuB₂ on CdS(10-10)", "family": "metallic compounds on III–V and II–VI semiconductors", "design": {"semiconductor": "CdS", "face": "(10-10)", "contact": "RuB2"}, "name": "RuB₂ on CdS(10-10)", "semiconductor": "CdS", "semiconductor_face": "(10-10)", "contact": "RuB2", "contact_structure": "relaxed from COD 1510818", "contact_space_group": "Pmmn", "spin": "none, so any magnetic order is left out", "terminating_element": null, "segregated_element": null, "method": "Periodic cells of alternating semiconductor and contact, each with two interfaces and its own orientation of the contact, which takes the strain. The learned potential PET-MAD chose each cell's endings and arrangement. Our DFT code then relaxed all but the semiconductor's middle in r²SCAN (PAW, 480 eV). A barrier joins r²SCAN's Fermi level to the bulk's HSE06 band edges through the electrostatic potential in that middle, with spin–orbit coupling in the valence edge. It and the interface energy are means of the cell's two interfaces. The interface energy is against the bulk semiconductor and the strained contact, whose strain energy is the learned potential's, at the chemical potentials given, which are in the middle of any range that is left free, and against the pure element for any added atoms. That with no reservoir has each cell at the potentials that favour it least, of those that the two crystals allow. A relaxation has settled once its forces are under 0.12 eV/Å and the next step promises under 0.03 eV, or once they are under 0.35 eV/Å and two steps have gained under 0.03 eV.", "check_against_measurements": {"summary": "This method failed its comparison with measurements on such contacts. Against 47 published barriers of cleanly laid contacts on III–V crystals, nearly all pure metals and two on an antimony-covered face, it was 0.30 eV off (root mean square), and 0.19 eV too low on average. The difference between two contacts on one crystal was 0.22 eV off, which is worse than the 0.17 eV of predicting none, though the difference between two semiconductors under one metal did beat that. These compounds, the ordered alloys and interface energies are unchecked. So these values are this method's, and aren't known to be a real contact's.", "properties": {}}, "notes": ["every interface is clean and at 0 K; the search lets the outer 3 to 4 Å of each crystal mix, which for a reactive metal can take up most or all of the contact, as that may be only 11 Å thick", "the search is short and can miss the lowest arrangement, and the barriers have no image lowering or band bending", "the k-mesh is shifted to leave out the zone's centre, so states at a band's very edge aren't sampled; a negative barrier means that the Fermi level lies in the band, and its size is rough", "VASP supplied the band edges' small steps from the k-mesh to the true extrema, and the spin–orbit shift", "the comparison with measurements above has no II–VI crystal; in a separate one, electron barriers on ZnS, ZnTe and CdTe were nearly 0.4 eV too low"], "caution": "Some of these results are doubtful; see the notes after them.", "electron_barrier_eV": 0.17, "hole_barrier_eV": 1.99, "hse06_band_gap_eV": 2.16, "interface_energy_J_per_m2": 1.74, "interface_energy_with_no_reservoir_J_per_m2": 2.33, "values_are": "means over the cells", "cells_without_a_result": 0, "barrier_standard_error_eV": 0.11, "barrier_standard_error_is": "from these cells' scatter", "chemical_potentials_against_the_elements_eV": {"Cd": -0.81, "S": -0.81, "Ru": -0.47, "B": -0.23}, "cells": [{"contact_face": "(010)", "contact_strains_percent": [1.2, -3.5], "area_angstrom2": 113.1, "formula": "B120Cd48Ru70S55", "electron_barrier_eV": 0.45, "hole_barrier_eV": 1.72, "interface_energy_J_per_m2": 1.76, "rough_electron_barriers_at_the_semiconductors_upper_and_lower_faces_from_the_field_in_its_middle_eV": [0.3, 0.59], "depth_of_the_deepest_atom_whose_bonding_differs_from_the_bulks_angstrom": 3.6, "k_mesh": [4, 2, 1], "largest_force_eV_per_angstrom": 0.094, "relaxation_settled": true, "thickest_mixed_layer_angstrom": 0.0, "contact_atoms": 190, "contact_atoms_over_3.6_angstrom_from_the_semiconductors": 131, "structure_from_the_learned_potential": {"lattice_angstrom": [[-8.341, 0.0, 0.0], [-4.17, -13.555, 0.0], [-2.068, -5.525, 37.875]], "species": ["B", "B", "B", "B", "B", "B", "B", "B", "B", "B", "Ru", "Ru", "Ru", "Ru", "Ru", "Ru", "Ru", "Ru", "Ru", "Ru", "B", "B", "B", "B", "B", "B", "B", "B", "B", "B", "B", "B", "B", "B", "B", "B", "B", "B", "B", "B", "Ru", "Ru", "Ru", "Ru", "Ru", "Ru", "Ru", "Ru", "Ru", "Ru", "S", "S", "S", "S", "Cd", "S", "S", "S", "Cd", "S", "Cd", "Cd", "Cd", "Cd", "S", "Cd", "S", "S", "Cd", "S", "Cd", "S", "Cd", "S", "Cd", "S", "Cd", "S", "Cd", "S", "Cd", "S", "Cd", "S", "Cd", "S", "Cd", "S", "Cd", "S", "Cd", "S", "Cd", "S", "Cd", "S", "Cd", "S", "Cd", "S", "Cd", "S", "Cd", "S", "Cd", "S", "Cd", "S", "Cd", "S", "Cd", "S", "Cd", "S", "Cd", "S", "Cd", "S", "Cd", "S", "Cd", "S", "Cd", "S", "Cd", "S", "Cd", "S", "Cd", "S", "Cd", "S", "Cd", "S", "S", "Cd", "S", "S", "Cd", "Cd", "Cd", "S", "Cd", "Cd", "S", "S", "S", "S", "Cd", "S", "S", "Cd", "S", "Ru", "Ru", "Ru", "Ru", "Ru", "Ru", "Ru", "Ru", "Ru", "Ru", "B", "B", "B", "B", "B", "B", "B", "B", "B", "B", "B", "B", "B", "B", "B", "B", "B", "B", "B", "B", "Ru", "Ru", "Ru", "Ru", "Ru", "Ru", "Ru", "Ru", "Ru", "Ru", "B", "B", "B", "B", "B", "B", "B", "B", "B", "B", "B", "B", "B", "B", "B", "B", "B", "B", "B", "B", "Ru", "Ru", "Ru", "Ru", "Ru", "Ru", "Ru", "Ru", "Ru", "Ru", "B", "B", "B", "B", "B", "B", "B", "B", "B", "B", "B", "B", "B", "B", "B", "B", "B", "B", "B", "B", "Ru", "Ru", "Ru", "Ru", "Ru", "Ru", "Ru", "Ru", "Ru", "Ru", "B", "B", "B", "B", "B", "B", "B", "B", "B", "B", "B", "B", "B", "B", "B", "B", "B", "B", "B", "B", "Ru", "Ru", "Ru", "Ru", "Ru", "Ru", "Ru", "Ru", "Ru", "Ru", "B", "B", "B", "B", "B", "B", "B", "B", "B", "B"], "cartesian_positions_angstrom": [[-6.432, -9.94, -15.159], [-10.189, -11.297, -15.153], [-7.281, -7.22, -15.145], [-11.04, -8.578, -15.145], [-5.19, -0.439, -15.14], [-3.522, -5.859, -15.132], [-5.599, -12.653, -15.141], [-4.354, -3.151, -15.133], [-8.11, -4.508, -15.133], [-8.942, -1.803, -15.12], [-8.278, -10.547, -14.274], [-6.212, -3.73, -14.226], [-12.025, -11.88, -14.237], [-7.451, -13.243, -14.231], [-5.373, -6.446, -14.212], [-7.041, -1.02, -14.217], [-9.138, -7.81, -14.222], [-9.944, -5.096, -14.212], [-4.535, -9.173, -14.208], [-2.441, -2.399, -14.19], [-7.279, -7.201, -13.287], [-3.529, -5.825, -13.279], [-6.448, -9.908, -13.28], [-5.611, -12.617, -13.265], [-5.213, -0.413, -13.257], [-11.016, -8.538, -13.257], [-4.359, -3.124, -13.264], [-8.097, -4.487, -13.258], [-10.177, -11.274, -13.262], [-8.935, -1.76, -13.23], [-7.892, -8.908, -12.878], [-4.994, -4.825, -12.809], [-7.075, -11.616, -12.831], [-5.824, -2.126, -12.81], [-3.286, -10.233, -12.81], [-8.714, -6.195, -12.803], [-10.819, -12.951, -12.778], [-2.06, -0.766, -12.77], [-1.223, -3.476, -12.77], [-4.12, -7.553, -12.746], [-9.67, -9.657, -12.068], [-5.126, -10.977, -12.048], [-2.238, -6.816, -12.027], [-6.058, -8.254, -12.008], [-3.913, -1.432, -11.994], [-3.059, -4.219, -11.956], [-7.654, -2.862, -11.926], [-8.442, -0.063, -11.923], [-6.881, -5.591, -11.892], [-8.839, -12.347, -11.918], [-4.121, -7.505, -10.686], [-7.303, -7.281, -10.277], [-8.007, -4.459, -10.259], [-1.786, -5.317, -10.268], [-5.244, -3.435, -10.328], [-8.155, -1.45, -10.152], [-9.284, -10.89, -10.159], [-4.86, -12.167, -10.091], [-6.832, -10.086, -10.042], [-4.333, -0.216, -10.087], [-2.284, -2.417, -9.99], [-3.359, -9.886, -9.984], [-6.267, -13.383, -7.725], [-2.066, -6.605, -7.816], [-6.047, -2.791, -7.938], [-6.258, -6.937, -7.904], [-10.636, -9.143, -7.758], [-6.36, -9.506, -7.651], [-6.176, -0.258, -8.028], [-2.023, -2.411, -7.522], [-4.204, -10.276, -6.528], [-4.01, -12.806, -6.692], [-8.597, -10.156, -6.611], [-8.438, -12.702, -6.64], [-8.172, -3.388, -6.641], [-8.285, -5.939, -6.643], [-4.091, -3.461, -6.532], [-4.234, -5.99, -6.68], [-8.341, -6.774, -4.214], [-8.341, -9.329, -4.214], [-4.17, -6.774, -4.214], [-4.17, -9.329, -4.214], [-8.341, -13.552, -4.214], [-4.17, -2.551, -4.214], [-4.17, -13.552, -4.214], [-8.341, -2.551, -4.214], [-10.426, -10.163, -3.01], [-10.426, -12.718, -3.01], [-6.256, -10.163, -3.01], [-6.256, -12.718, -3.01], [-6.256, -3.386, -3.01], [-6.256, -5.94, -3.01], [-2.085, -3.386, -3.01], [-2.085, -5.94, -3.01], [-6.256, -6.774, -0.602], [-6.256, -9.329, -0.602], [-2.085, -6.774, -0.602], [-10.426, -9.329, -0.602], [-6.256, -13.552, -0.602], [-2.085, -2.551, -0.602], [-10.426, -13.552, -0.602], [-6.256, -2.551, -0.602], [-8.341, -10.163, 0.602], [-8.341, -12.718, 0.602], [-4.17, -10.163, 0.602], [-4.17, -12.718, 0.602], [-4.17, -3.386, 0.602], [-4.17, -5.94, 0.602], [-8.341, -3.386, 0.602], [-8.341, -5.94, 0.602], [-4.17, -6.774, 3.01], [-4.17, -9.329, 3.01], [-8.341, -6.774, 3.01], [-8.341, -9.329, 3.01], [-4.17, -13.552, 3.01], [-8.341, -2.551, 3.01], [-8.341, -13.552, 3.01], [-4.17, -2.551, 3.01], [-6.256, -10.163, 4.214], [-6.256, -12.718, 4.214], [-10.426, -10.163, 4.214], [-10.426, -12.718, 4.214], [-2.085, -3.386, 4.214], [-2.085, -5.94, 4.214], [-6.256, -3.386, 4.214], [-6.256, -5.94, 4.214], [-2.195, -6.687, 6.663], [-10.648, -9.272, 6.621], [-6.289, -6.803, 6.603], [-6.217, -9.353, 6.666], [-10.317, -13.626, 6.596], [-6.174, -2.597, 6.657], [-6.247, -13.628, 6.52], [-1.955, -2.61, 6.654], [-8.258, -12.482, 7.546], [-4.056, -3.175, 7.945], [-4.295, -5.753, 7.723], [-4.134, -13.029, 7.731], [-4.192, -10.46, 7.857], [-8.254, -3.569, 7.844], [-8.459, -9.889, 7.674], [-8.373, -6.112, 7.93], [-7.506, -12.075, 9.897], [-0.618, -0.649, 9.895], [-3.134, -1.377, 10.1], [-9.516, -9.677, 10.182], [-7.222, -2.976, 10.205], [-2.352, -4.278, 10.214], [-4.453, -5.879, 10.203], [-5.821, -8.326, 10.224], [-5.101, -11.231, 10.254], [-8.224, -6.488, 10.445], [-10.169, -12.994, 10.806], [-2.963, -2.836, 11.967], [-5.142, -9.697, 11.981], [-9.029, -11.123, 12.03], [-6.778, -4.27, 12.036], [-4.214, -12.444, 12.062], [-7.548, -1.561, 12.077], [-9.679, -8.415, 12.084], [-2.148, -5.575, 12.092], [-3.96, -0.22, 12.069], [-5.944, -7.038, 12.116], [-7.084, -10.386, 12.804], [-6.2, -13.072, 12.816], [-4.948, -3.579, 12.846], [-1.17, -2.216, 12.837], [-4.095, -6.273, 12.852], [-3.304, -8.998, 12.875], [-8.663, -4.94, 12.896], [-7.893, -7.652, 12.895], [-5.778, -0.842, 12.999], [-10.795, -11.724, 13.001], [-2.667, -7.3, 13.268], [-5.582, -11.378, 13.28], [-0.567, -0.511, 13.302], [-8.06, -3.217, 13.31], [-3.49, -4.558, 13.321], [-4.337, -1.889, 13.331], [-6.439, -8.684, 13.338], [-7.241, -5.941, 13.349], [-10.2, -10.003, 13.368], [-9.343, -12.713, 13.447], [-7.438, -11.981, 14.248], [-2.419, -1.127, 14.261], [-5.342, -5.196, 14.276], [-1.579, -3.828, 14.282], [-4.511, -7.907, 14.302], [-8.264, -9.294, 14.303], [-9.105, -6.573, 14.312], [-3.705, -10.602, 14.321], [-6.158, -2.51, 14.33], [-11.208, -13.349, 14.345], [-5.603, -11.39, 15.191], [-2.669, -7.326, 15.206], [-3.491, -4.608, 15.205], [-8.081, -3.25, 15.209], [-6.418, -8.696, 15.21], [-4.31, -1.907, 15.218], [-0.599, -0.546, 15.216], [-7.254, -5.976, 15.22], [-10.182, -10.03, 15.23], [-9.344, -12.746, 15.264], [-7.858, -7.675, 15.727], [-4.106, -6.306, 15.718], [-8.699, -4.949, 15.72], [-7.034, -10.386, 15.722], [-3.287, -9.009, 15.732], [-5.764, -0.907, 15.748], [-6.204, -13.08, 15.711], [-10.797, -11.718, 15.751], [-4.93, -3.603, 15.73], [-1.187, -2.241, 15.716], [-6.011, -7.091, 16.636], [-2.259, -5.731, 16.636], [-6.844, -4.373, 16.633], [-5.187, -9.802, 16.641], [-9.769, -8.435, 16.64], [-3.923, -0.312, 16.645], [-4.359, -12.5, 16.639], [-8.939, -11.147, 16.649], [-3.083, -3.025, 16.639], [-7.682, -1.653, 16.638], [-7.861, -7.668, 17.556], [-4.109, -6.312, 17.55], [-8.693, -4.955, 17.549], [-7.033, -10.378, 17.556], [-3.279, -9.02, 17.557], [-5.773, -0.89, 17.567], [-6.2, -13.084, 17.551], [-10.789, -11.73, 17.568], [-4.936, -3.603, 17.555], [-1.188, -2.242, 17.55], [-6.403, -8.677, 18.061], [-2.65, -7.318, 18.059], [-7.234, -5.966, 18.055], [-5.573, -11.385, 18.063], [-10.159, -10.025, 18.064], [-4.311, -1.904, 18.059], [-0.568, -0.537, 18.057], [-9.322, -12.742, 18.064], [-3.477, -4.614, 18.057], [-8.066, -3.253, 18.052], [-8.258, -9.254, 18.98], [-4.504, -7.9, 18.977], [-9.089, -6.544, 18.972], [-7.425, -11.965, 18.98], [-3.672, -10.609, 18.981], [-6.167, -2.482, 18.974], [-2.417, -1.122, 18.975], [-11.177, -13.323, 18.978], [-5.334, -5.192, 18.971], [-1.579, -3.834, 18.97], [-6.404, -8.675, 19.897], [-2.65, -7.322, 19.893], [-7.234, -5.968, 19.889], [-5.572, -11.384, 19.898], [-10.16, -10.028, 19.897], [-4.315, -1.9, 19.892], [-0.569, -0.538, 19.891], [-9.324, -12.741, 19.897], [-3.478, -4.616, 19.89], [-8.069, -3.253, 19.887], [-7.867, -7.664, 20.399], [-4.112, -6.312, 20.4], [-8.697, -4.956, 20.391], [-7.033, -10.372, 20.402], [-3.281, -9.018, 20.404], [-5.778, -0.888, 20.393], [-6.2, -13.084, 20.4], [-10.787, -11.73, 20.399], [-4.938, -3.603, 20.387], [-1.191, -2.243, 20.39], [-6.017, -7.083, 21.316], [-2.26, -5.737, 21.314], [-6.846, -4.374, 21.303], [-5.183, -9.794, 21.324], [-9.77, -8.44, 21.315], [-3.929, -0.307, 21.313], [-4.352, -12.505, 21.315], [-8.937, -11.151, 21.316], [-3.087, -3.024, 21.306], [-7.686, -1.657, 21.303], [-7.87, -7.661, 22.23], [-4.108, -6.326, 22.233], [-8.698, -4.956, 22.217], [-7.037, -10.373, 22.233], [-3.275, -9.016, 22.234], [-5.78, -0.888, 22.217], [-6.201, -13.08, 22.236], [-10.788, -11.725, 22.222], [-4.933, -3.614, 22.211], [-1.187, -2.245, 22.22]]}, "structure_relaxed_in_r2scan": {"lattice_angstrom": [[-8.341, 0.0, 0.0], [-4.17, -13.555, 0.0], [-2.004, -5.515, 37.851]], "species": ["B", "B", "B", "B", "B", "B", "B", "B", "B", "B", "Ru", "Ru", "Ru", "Ru", "Ru", "Ru", "Ru", "Ru", "Ru", "Ru", "B", "B", "B", "B", "B", "B", "B", "B", "B", "B", "B", "B", "B", "B", "B", "B", "B", "B", "B", "B", "Ru", "Ru", "Ru", "Ru", "Ru", "Ru", "Ru", "Ru", "Ru", "Ru", "S", "S", "S", "S", "Cd", "S", "S", "S", "Cd", "S", "Cd", "Cd", "Cd", "Cd", "S", "Cd", "S", "S", "Cd", "S", "Cd", "S", "Cd", "S", "Cd", "S", "Cd", "S", "Cd", "S", "Cd", "S", "Cd", "S", "Cd", "S", "Cd", "S", "Cd", "S", "Cd", "S", "Cd", "S", "Cd", "S", "Cd", "S", "Cd", "S", "Cd", "S", "Cd", "S", "Cd", "S", "Cd", "S", "Cd", "S", "Cd", "S", "Cd", "S", "Cd", "S", "Cd", "S", "Cd", "S", "Cd", "S", "Cd", "S", "Cd", "S", "Cd", "S", "Cd", "S", "Cd", "S", "Cd", "S", "S", "Cd", "S", "S", "Cd", "Cd", "Cd", "S", "Cd", "Cd", "S", "S", "S", "S", "Cd", "S", "S", "Cd", "S", "Ru", "Ru", "Ru", "Ru", "Ru", "Ru", "Ru", "Ru", "Ru", "Ru", "B", "B", "B", "B", "B", "B", "B", "B", "B", "B", "B", "B", "B", "B", "B", "B", "B", "B", "B", "B", "Ru", "Ru", "Ru", "Ru", "Ru", "Ru", "Ru", "Ru", "Ru", "Ru", "B", "B", "B", "B", "B", "B", "B", "B", "B", "B", "B", "B", "B", "B", "B", "B", "B", "B", "B", "B", "Ru", "Ru", "Ru", "Ru", "Ru", "Ru", "Ru", "Ru", "Ru", "Ru", "B", "B", "B", "B", "B", "B", "B", "B", "B", "B", "B", "B", "B", "B", "B", "B", "B", "B", "B", "B", "Ru", "Ru", "Ru", "Ru", "Ru", "Ru", "Ru", "Ru", "Ru", "Ru", "B", "B", "B", "B", "B", "B", "B", "B", "B", "B", "B", "B", "B", "B", "B", "B", "B", "B", "B", "B", "Ru", "Ru", "Ru", "Ru", "Ru", "Ru", "Ru", "Ru", "Ru", "Ru", "B", "B", "B", "B", "B", "B", "B", "B", "B", "B"], "cartesian_positions_angstrom": [[-6.513, -9.957, -15.145], [-10.264, -11.316, -15.143], [-7.361, -7.243, -15.128], [-11.115, -8.596, -15.141], [-5.262, -0.454, -15.127], [-3.595, -5.879, -15.12], [-5.671, -12.669, -15.127], [-4.428, -3.166, -15.108], [-8.174, -4.526, -15.11], [-9.019, -1.817, -15.107], [-8.353, -10.581, -14.274], [-6.28, -3.774, -14.2], [-12.098, -11.925, -14.253], [-7.528, -13.26, -14.239], [-5.448, -6.475, -14.22], [-7.105, -1.063, -14.222], [-9.22, -7.852, -14.22], [-10.02, -5.133, -14.219], [-4.631, -9.21, -14.237], [-2.52, -2.424, -14.194], [-7.364, -7.238, -13.267], [-3.604, -5.869, -13.252], [-6.55, -9.938, -13.265], [-5.708, -12.629, -13.247], [-5.274, -0.451, -13.25], [-11.114, -8.587, -13.261], [-4.428, -3.168, -13.209], [-8.215, -4.514, -13.219], [-10.256, -11.31, -13.262], [-9.029, -1.775, -13.219], [-7.973, -8.934, -12.834], [-5.04, -4.87, -12.781], [-7.176, -11.649, -12.795], [-5.855, -2.148, -12.796], [-3.358, -10.276, -12.817], [-8.809, -6.238, -12.783], [-10.87, -12.972, -12.771], [-2.131, -0.786, -12.765], [-1.315, -3.485, -12.738], [-4.204, -7.6, -12.776], [-9.758, -9.681, -12.082], [-5.19, -10.962, -12.065], [-2.348, -6.905, -11.99], [-6.091, -8.292, -11.987], [-3.956, -1.462, -11.98], [-3.116, -4.266, -11.942], [-7.68, -2.806, -11.917], [-8.491, -0.082, -11.936], [-6.926, -5.587, -11.908], [-8.917, -12.428, -11.894], [-4.249, -7.538, -10.64], [-7.353, -7.266, -10.28], [-7.739, -4.352, -10.196], [-1.983, -5.423, -10.204], [-5.176, -3.386, -10.221], [-7.799, -1.291, -10.135], [-9.304, -10.896, -10.125], [-4.862, -12.148, -10.098], [-6.873, -10.103, -9.996], [-4.03, -0.19, -10.055], [-1.955, -2.444, -10.181], [-3.365, -9.851, -9.991], [-6.194, -13.388, -7.822], [-2.136, -6.586, -7.844], [-5.949, -2.711, -7.831], [-6.283, -6.886, -7.924], [-10.626, -9.126, -7.712], [-6.32, -9.458, -7.625], [-6.03, -0.168, -8.057], [-1.919, -2.423, -7.657], [-4.181, -10.302, -6.526], [-3.956, -12.818, -6.689], [-8.566, -10.136, -6.627], [-8.33, -12.677, -6.617], [-8.117, -3.384, -6.658], [-8.325, -5.932, -6.642], [-3.942, -3.436, -6.548], [-4.274, -5.953, -6.644], [-8.341, -6.774, -4.214], [-8.341, -9.329, -4.214], [-4.17, -6.774, -4.214], [-4.17, -9.329, -4.214], [-8.341, -13.552, -4.214], [-4.17, -2.551, -4.214], [-4.17, -13.552, -4.214], [-8.341, -2.551, -4.214], [-10.426, -10.163, -3.01], [-10.426, -12.718, -3.01], [-6.256, -10.163, -3.01], [-6.256, -12.718, -3.01], [-6.256, -3.386, -3.01], [-6.256, -5.94, -3.01], [-2.085, -3.386, -3.01], [-2.085, -5.94, -3.01], [-6.256, -6.774, -0.602], [-6.256, -9.329, -0.602], [-2.085, -6.774, -0.602], [-10.426, -9.329, -0.602], [-6.256, -13.552, -0.602], [-2.085, -2.551, -0.602], [-10.426, -13.552, -0.602], [-6.256, -2.551, -0.602], [-8.341, -10.163, 0.602], [-8.341, -12.718, 0.602], [-4.17, -10.163, 0.602], [-4.17, -12.718, 0.602], [-4.17, -3.386, 0.602], [-4.17, -5.94, 0.602], [-8.341, -3.386, 0.602], [-8.341, -5.94, 0.602], [-4.17, -6.774, 3.01], [-4.17, -9.329, 3.01], [-8.341, -6.774, 3.01], [-8.341, -9.329, 3.01], [-4.17, -13.552, 3.01], [-8.341, -2.551, 3.01], [-8.341, -13.552, 3.01], [-4.17, -2.551, 3.01], [-6.256, -10.163, 4.214], [-6.256, -12.718, 4.214], [-10.426, -10.163, 4.214], [-10.426, -12.718, 4.214], [-2.085, -3.386, 4.214], [-2.085, -5.94, 4.214], [-6.256, -3.386, 4.214], [-6.256, -5.94, 4.214], [-2.19, -6.656, 6.696], [-10.657, -9.249, 6.615], [-6.221, -6.777, 6.624], [-6.204, -9.332, 6.636], [-10.281, -13.626, 6.593], [-6.143, -2.591, 6.647], [-6.258, -13.613, 6.532], [-1.91, -2.596, 6.642], [-8.244, -12.499, 7.636], [-4.011, -3.133, 7.938], [-4.271, -5.715, 7.792], [-4.112, -13.015, 7.673], [-4.198, -10.442, 7.852], [-8.221, -3.547, 7.891], [-8.458, -9.929, 7.591], [-8.332, -6.091, 7.891], [-7.384, -12.016, 9.988], [-0.582, -0.654, 9.839], [-3.108, -1.379, 10.092], [-8.927, -9.522, 10.184], [-7.096, -2.921, 10.194], [-2.195, -4.313, 10.204], [-4.616, -5.47, 10.323], [-5.559, -8.237, 10.245], [-4.984, -11.193, 10.236], [-8.277, -6.502, 10.427], [-10.306, -12.655, 10.843], [-3.0, -2.895, 11.945], [-5.119, -9.652, 11.994], [-8.949, -11.069, 12.078], [-6.762, -4.303, 12.046], [-4.177, -12.495, 12.029], [-7.578, -1.615, 12.071], [-9.689, -8.405, 12.079], [-2.179, -5.6, 12.092], [-4.051, -0.276, 12.005], [-5.952, -7.017, 12.118], [-7.035, -10.4, 12.852], [-6.256, -13.078, 12.786], [-4.96, -3.615, 12.818], [-1.211, -2.239, 12.814], [-4.113, -6.292, 12.868], [-3.306, -9.008, 12.873], [-8.71, -4.951, 12.882], [-7.902, -7.664, 12.888], [-5.806, -0.879, 12.988], [-10.773, -11.741, 12.97], [-2.701, -7.319, 13.271], [-5.606, -11.416, 13.252], [-0.614, -0.526, 13.263], [-8.1, -3.251, 13.312], [-3.512, -4.583, 13.33], [-4.366, -1.928, 13.315], [-6.451, -8.685, 13.339], [-7.29, -5.949, 13.33], [-10.213, -10.008, 13.353], [-9.346, -12.728, 13.426], [-7.444, -11.999, 14.28], [-2.436, -1.132, 14.247], [-5.369, -5.22, 14.293], [-1.606, -3.827, 14.296], [-4.521, -7.951, 14.316], [-8.262, -9.329, 14.308], [-9.131, -6.592, 14.307], [-3.7, -10.639, 14.317], [-6.17, -2.543, 14.329], [-11.227, -13.371, 14.348], [-5.601, -11.402, 15.175], [-2.682, -7.335, 15.198], [-3.513, -4.619, 15.202], [-8.104, -3.255, 15.193], [-6.429, -8.698, 15.207], [-4.323, -1.918, 15.195], [-0.613, -0.546, 15.181], [-7.279, -5.974, 15.207], [-10.186, -10.041, 15.216], [-9.352, -12.754, 15.25], [-7.879, -7.68, 15.702], [-4.126, -6.325, 15.704], [-8.73, -4.958, 15.698], [-7.043, -10.405, 15.705], [-3.302, -9.037, 15.713], [-5.79, -0.922, 15.723], [-6.222, -13.096, 15.688], [-10.809, -11.738, 15.731], [-4.955, -3.618, 15.719], [-1.222, -2.242, 15.689], [-6.044, -7.074, 16.635], [-2.285, -5.735, 16.634], [-6.878, -4.358, 16.63], [-5.209, -9.793, 16.645], [-9.792, -8.433, 16.63], [-3.95, -0.315, 16.636], [-4.38, -12.498, 16.628], [-8.958, -11.144, 16.651], [-3.115, -3.024, 16.638], [-7.719, -1.638, 16.619], [-7.887, -7.68, 17.543], [-4.134, -6.329, 17.539], [-8.725, -4.962, 17.536], [-7.055, -10.391, 17.549], [-3.296, -9.038, 17.548], [-5.8, -0.908, 17.55], [-6.223, -13.094, 17.535], [-10.81, -11.746, 17.558], [-4.964, -3.62, 17.549], [-1.216, -2.249, 17.533], [-6.432, -8.683, 18.045], [-2.676, -7.333, 18.043], [-7.268, -5.97, 18.037], [-5.597, -11.394, 18.048], [-10.18, -10.039, 18.05], [-4.34, -1.913, 18.043], [-0.596, -0.544, 18.035], [-9.35, -12.758, 18.048], [-3.505, -4.629, 18.041], [-8.101, -3.257, 18.034], [-8.279, -9.284, 18.972], [-4.523, -7.939, 18.968], [-9.116, -6.574, 18.96], [-7.447, -11.988, 18.966], [-3.69, -10.643, 18.97], [-6.189, -2.518, 18.961], [-2.442, -1.145, 18.958], [-11.204, -13.358, 18.969], [-5.359, -5.23, 18.958], [-1.606, -3.859, 18.958], [-6.429, -8.683, 19.892], [-2.675, -7.334, 19.889], [-7.262, -5.978, 19.881], [-5.598, -11.39, 19.891], [-10.183, -10.041, 19.893], [-4.342, -1.912, 19.884], [-0.598, -0.545, 19.881], [-9.348, -12.755, 19.888], [-3.506, -4.628, 19.88], [-8.097, -3.262, 19.875], [-7.887, -7.677, 20.387], [-4.133, -6.328, 20.388], [-8.72, -4.97, 20.374], [-7.052, -10.385, 20.393], [-3.301, -9.038, 20.393], [-5.8, -0.903, 20.382], [-6.223, -13.092, 20.384], [-10.806, -11.747, 20.386], [-4.962, -3.622, 20.373], [-1.218, -2.256, 20.372], [-6.043, -7.077, 21.301], [-2.284, -5.736, 21.294], [-6.872, -4.372, 21.282], [-5.206, -9.779, 21.315], [-9.793, -8.438, 21.302], [-3.955, -0.314, 21.295], [-4.372, -12.495, 21.294], [-8.959, -11.149, 21.295], [-3.116, -3.019, 21.286], [-7.715, -1.647, 21.272], [-7.885, -7.68, 22.228], [-4.129, -6.33, 22.228], [-8.717, -4.972, 22.206], [-7.059, -10.389, 22.238], [-3.289, -9.031, 22.241], [-5.807, -0.906, 22.214], [-6.221, -13.093, 22.219], [-10.802, -11.743, 22.226], [-4.956, -3.627, 22.207], [-1.204, -2.261, 22.209]]}}, {"contact_face": "(010)", "contact_strains_percent": [1.6, -3.9], "area_angstrom2": 113.1, "formula": "B122Cd50Ru70S55", "electron_barrier_eV": 0.16, "hole_barrier_eV": 2.0, "interface_energy_J_per_m2": 1.92, "depth_of_the_deepest_atom_whose_bonding_differs_from_the_bulks_angstrom": 3.8, "k_mesh": [4, 2, 1], "largest_force_eV_per_angstrom": 0.104, "relaxation_settled": true, "thickest_mixed_layer_angstrom": 0.0, "contact_atoms": 192, "contact_atoms_over_3.6_angstrom_from_the_semiconductors": 130, "structure_from_the_learned_potential": {"lattice_angstrom": [[4.17, 6.778, 0.0], [-12.511, 6.778, 0.0], [5.408, -4.581, 38.301]], "species": ["B", "B", "B", "B", "B", "B", "B", "B", "B", "B", "Ru", "Ru", "Ru", "Ru", "Ru", "Ru", "Ru", "Ru", "Ru", "Ru", "B", "B", "B", "B", "B", "B", "B", "B", "B", "B", "B", "B", "B", "B", "B", "B", "B", "B", "B", "B", "Ru", "Ru", "Ru", "Ru", "Ru", "Ru", "Ru", "Ru", "Ru", "Ru", "B", "S", "S", "S", "S", "Cd", "S", "S", "Cd", "Cd", "S", "Cd", "S", "Cd", "Cd", "S", "Cd", "S", "Cd", "S", "S", "Cd", "Cd", "S", "Cd", "S", "Cd", "S", "Cd", "S", "Cd", "S", "Cd", "S", "Cd", "S", "Cd", "S", "Cd", "S", "Cd", "S", "Cd", "S", "Cd", "S", "Cd", "S", "Cd", "S", "Cd", "S", "Cd", "S", "Cd", "S", "Cd", "S", "Cd", "S", "Cd", "S", "Cd", "S", "Cd", "S", "Cd", "S", "Cd", "S", "Cd", "S", "Cd", "S", "Cd", "S", "Cd", "S", "Cd", "S", "Cd", "S", "Cd", "S", "Cd", "S", "S", "Cd", "S", "Cd", "S", "S", "Cd", "Cd", "Cd", "Cd", "Cd", "Cd", "S", "S", "S", "S", "S", "S", "S", "Cd", "B", "Ru", "Ru", "Ru", "Ru", "Ru", "Ru", "Ru", "Ru", "Ru", "Ru", "B", "B", "B", "B", "B", "B", "B", "B", "B", "B", "B", "B", "B", "B", "B", "B", "B", "B", "B", "B", "Ru", "Ru", "Ru", "Ru", "Ru", "Ru", "Ru", "Ru", "Ru", "Ru", "B", "B", "B", "B", "B", "B", "B", "B", "B", "B", "B", "B", "B", "B", "B", "B", "B", "B", "B", "B", "Ru", "Ru", "Ru", "Ru", "Ru", "Ru", "Ru", "Ru", "Ru", "Ru", "B", "B", "B", "B", "B", "B", "B", "B", "B", "B", "B", "B", "B", "B", "B", "B", "B", "B", "B", "B", "Ru", "Ru", "Ru", "Ru", "Ru", "Ru", "Ru", "Ru", "Ru", "Ru", "B", "B", "B", "B", "B", "B", "B", "B", "B", "B", "B", "B", "B", "B", "B", "B", "B", "B", "B", "B", "Ru", "Ru", "Ru", "Ru", "Ru", "Ru", "Ru", "Ru", "Ru", "Ru", "B", "B", "B", "B", "B", "B", "B", "B", "B", "B"], "cartesian_positions_angstrom": [[-8.695, 11.389, -15.458], [1.315, 5.956, -15.46], [-8.276, 6.68, -15.434], [-6.186, 10.056, -15.433], [-1.185, 7.33, -15.439], [-5.765, 5.307, -15.428], [-3.261, 3.94, -15.436], [-0.758, 2.569, -15.43], [-3.686, 8.703, -15.41], [-10.771, 8.019, -15.406], [-1.929, 0.887, -14.582], [-11.925, 6.33, -14.558], [-4.404, 2.232, -14.529], [0.194, 4.236, -14.521], [-4.799, 6.989, -14.506], [-7.342, 8.365, -14.498], [-9.411, 4.968, -14.504], [-2.305, 5.612, -14.505], [-6.91, 3.6, -14.483], [-9.856, 9.693, -14.459], [-8.756, 11.429, -13.636], [1.277, 5.993, -13.599], [-8.298, 6.672, -13.579], [-5.796, 5.317, -13.562], [-6.247, 10.073, -13.557], [-3.268, 3.907, -13.559], [-1.25, 7.343, -13.545], [-0.732, 2.533, -13.517], [-3.731, 8.701, -13.487], [-10.788, 8.002, -13.479], [-6.95, 11.686, -13.205], [3.078, 6.273, -13.192], [-6.487, 6.918, -13.163], [0.58, 7.605, -13.134], [-1.488, 4.156, -13.104], [-3.985, 5.539, -13.074], [-1.947, 8.94, -13.075], [-4.45, 10.325, -13.025], [1.005, 2.845, -12.995], [-8.96, 8.288, -12.945], [-4.999, 3.814, -12.4], [-0.43, 5.827, -12.382], [-7.474, 5.271, -12.31], [-5.506, 8.618, -12.31], [-2.441, 2.392, -12.31], [-7.978, 10.058, -12.263], [-9.957, 6.558, -12.262], [-2.938, 7.225, -12.256], [2.074, 4.639, -12.24], [0.026, 0.985, -12.224], [-8.527, 8.086, -11.127], [-8.589, 12.229, -10.998], [-4.066, 5.467, -10.991], [-4.66, 10.505, -10.973], [-6.886, 7.173, -10.746], [-0.174, 8.251, -10.714], [0.665, 5.51, -10.407], [-1.188, 1.775, -10.322], [-1.847, 4.347, -10.299], [1.302, 2.916, -10.148], [-9.944, 7.503, -10.061], [-6.38, 3.655, -10.044], [-2.456, 7.864, -9.923], [-7.083, 10.322, -9.814], [-6.274, 6.836, -8.047], [2.063, 4.037, -7.883], [2.119, 6.636, -8.156], [-2.063, 4.269, -7.774], [-2.09, 6.776, -7.629], [-6.317, 10.906, -7.59], [-6.224, 4.323, -7.676], [-10.412, 6.644, -7.558], [-4.115, 3.355, -6.604], [0.122, 7.58, -6.709], [-0.01, 3.353, -6.594], [-0.078, 0.768, -6.707], [-4.1, 10.113, -6.574], [-4.27, 7.602, -6.639], [-8.492, 10.081, -6.515], [-8.283, 7.563, -6.635], [0.0, 6.781, -4.214], [0.0, 4.226, -4.214], [0.0, 0.003, -4.214], [-8.341, 11.004, -4.214], [-4.17, 6.781, -4.214], [-4.17, 4.226, -4.214], [-8.341, 6.781, -4.214], [-4.17, 11.004, -4.214], [-2.085, 3.392, -3.01], [2.085, 7.615, -3.01], [2.085, 3.392, -3.01], [-10.426, 7.615, -3.01], [-6.256, 3.392, -3.01], [-2.085, 7.615, -3.01], [-6.256, 10.169, -3.01], [-6.256, 7.615, -3.01], [2.085, 6.781, -0.602], [2.085, 4.226, -0.602], [-10.426, 6.781, -0.602], [-6.256, 11.004, -0.602], [-2.085, 6.781, -0.602], [-2.085, 4.226, -0.602], [-6.256, 6.781, -0.602], [-6.256, 4.226, -0.602], [0.0, 3.392, 0.602], [0.0, 0.837, 0.602], [-8.341, 10.169, 0.602], [-8.341, 7.615, 0.602], [-4.17, 3.392, 0.602], [0.0, 7.615, 0.602], [-4.17, 10.169, 0.602], [-4.17, 7.615, 0.602], [0.0, 0.003, 3.01], [-8.341, 11.004, 3.01], [-8.341, 6.781, 3.01], [-4.17, 11.004, 3.01], [0.0, 6.781, 3.01], [0.0, 4.226, 3.01], [-4.17, 6.781, 3.01], [-4.17, 4.226, 3.01], [2.085, 3.392, 4.214], [-10.426, 7.615, 4.214], [-6.256, 10.169, 4.214], [-6.256, 7.615, 4.214], [-2.085, 3.392, 4.214], [2.085, 7.615, 4.214], [-6.256, 3.392, 4.214], [-2.085, 7.615, 4.214], [-10.386, 6.71, 6.572], [-6.204, 10.962, 6.699], [-6.181, 6.838, 6.665], [-6.31, 4.27, 6.646], [2.052, 6.707, 6.51], [2.113, 4.194, 6.647], [-2.141, 6.637, 6.543], [-2.147, 4.09, 6.717], [-8.355, 7.759, 7.629], [-4.34, 3.141, 7.664], [-0.037, 0.755, 7.627], [0.058, 3.298, 7.767], [-0.014, 7.407, 7.751], [-4.058, 7.636, 7.836], [-8.314, 10.313, 7.931], [-4.161, 10.203, 8.058], [-8.793, 7.479, 10.061], [-0.527, 0.612, 10.064], [0.581, 6.706, 10.129], [-3.211, 7.222, 10.202], [-1.382, 4.944, 10.247], [-1.536, 9.302, 10.248], [1.007, 2.792, 10.301], [-7.978, 4.584, 10.372], [-10.648, 5.886, 10.346], [-6.142, 8.191, 10.461], [-8.41, 10.587, 10.681], [-2.555, 2.788, 10.699], [-6.746, 9.804, 11.259], [-2.852, 10.122, 12.067], [-5.417, 11.428, 12.082], [-0.027, 3.939, 12.089], [-10.013, 9.465, 12.147], [-7.883, 12.683, 12.179], [-5.051, 6.847, 12.179], [-2.546, 5.351, 12.241], [-0.489, 8.746, 12.24], [2.04, 7.351, 12.262], [-7.528, 8.05, 12.368], [0.949, 5.707, 12.958], [-8.633, 6.392, 12.992], [-11.111, 7.729, 12.969], [-6.109, 5.089, 12.994], [-3.991, 8.511, 13.006], [-6.506, 9.837, 13.03], [-1.066, 2.334, 13.023], [-1.518, 7.085, 13.029], [-3.586, 3.694, 13.042], [-9.038, 11.11, 13.113], [-0.37, 0.683, 13.396], [-7.904, 4.81, 13.426], [1.669, 4.097, 13.437], [-10.399, 6.108, 13.447], [-0.812, 5.468, 13.437], [-3.331, 6.863, 13.441], [-5.391, 3.458, 13.454], [-2.875, 2.067, 13.484], [-5.794, 8.205, 13.551], [-8.33, 9.526, 13.556], [-9.45, 7.817, 14.408], [-4.429, 5.149, 14.398], [0.588, 2.384, 14.399], [0.17, 7.146, 14.418], [2.651, 5.78, 14.426], [-2.345, 8.532, 14.428], [-4.846, 9.886, 14.449], [-1.9, 3.754, 14.447], [-6.94, 6.467, 14.465], [-7.361, 11.212, 14.481], [-0.365, 0.702, 15.327], [-7.875, 4.786, 15.346], [-10.38, 6.141, 15.348], [1.711, 4.093, 15.343], [-5.365, 3.455, 15.343], [-3.284, 6.837, 15.343], [-0.776, 5.467, 15.344], [-2.856, 2.072, 15.355], [-5.784, 8.181, 15.375], [-8.294, 9.516, 15.393], [-6.089, 5.045, 15.862], [-3.993, 8.44, 15.861], [-8.597, 6.4, 15.862], [-6.5, 9.786, 15.877], [-11.104, 7.743, 15.857], [-9.019, 11.136, 15.878], [-1.068, 2.316, 15.848], [1.006, 5.71, 15.856], [-3.575, 3.694, 15.849], [-1.497, 7.078, 15.849], [-2.847, 10.129, 16.767], [-4.928, 6.738, 16.766], [-5.357, 11.485, 16.779], [-7.432, 8.087, 16.789], [-7.862, 12.834, 16.778], [-9.943, 9.437, 16.778], [2.158, 7.409, 16.767], [0.067, 4.02, 16.766], [-0.343, 8.774, 16.757], [-2.432, 5.389, 16.763], [-6.083, 5.04, 17.689], [-3.996, 8.429, 17.69], [-8.591, 6.397, 17.693], [-6.503, 9.783, 17.704], [-11.098, 7.749, 17.69], [-9.013, 11.135, 17.699], [-1.08, 2.325, 17.686], [1.005, 5.714, 17.686], [-3.579, 3.687, 17.681], [-1.492, 7.077, 17.682], [-7.879, 4.769, 18.188], [-5.788, 8.152, 18.192], [-10.39, 6.126, 18.194], [-8.302, 9.512, 18.198], [-0.379, 0.701, 18.195], [1.706, 4.088, 18.196], [-2.874, 2.058, 18.186], [-0.79, 5.446, 18.185], [-5.372, 3.412, 18.185], [-3.286, 6.802, 18.185], [-6.945, 6.46, 19.109], [-4.858, 9.848, 19.109], [-9.453, 7.818, 19.114], [-7.365, 11.205, 19.114], [0.556, 2.396, 19.112], [2.645, 5.784, 19.113], [-1.94, 3.752, 19.104], [0.148, 7.142, 19.104], [-4.44, 5.107, 19.102], [-2.354, 8.496, 19.102], [-7.876, 4.765, 20.026], [-5.792, 8.15, 20.026], [-10.387, 6.126, 20.031], [-8.303, 9.512, 20.034], [-0.377, 0.704, 20.036], [1.711, 4.09, 20.036], [-2.874, 2.061, 20.031], [-0.781, 5.444, 20.025], [-5.37, 3.412, 20.023], [-3.282, 6.797, 20.02], [-6.079, 5.036, 20.526], [-3.995, 8.422, 20.515], [-8.588, 6.391, 20.526], [-6.504, 9.777, 20.521], [-11.092, 7.754, 20.535], [-9.008, 11.141, 20.538], [-1.081, 2.336, 20.536], [1.007, 5.725, 20.538], [-3.579, 3.692, 20.536], [-1.49, 7.077, 20.521], [-2.844, 10.123, 21.435], [-4.926, 6.722, 21.436], [-5.353, 11.478, 21.434], [-7.441, 8.081, 21.44], [-7.856, 12.839, 21.45], [-9.941, 9.448, 21.459], [2.157, 7.423, 21.461], [0.078, 4.029, 21.457], [-0.345, 8.78, 21.452], [-2.416, 5.378, 21.442], [-6.075, 5.029, 22.366], [-3.998, 8.425, 22.332], [-8.578, 6.379, 22.36], [-6.505, 9.773, 22.34], [-11.087, 7.747, 22.367], [-9.01, 11.142, 22.368], [-1.075, 2.34, 22.367], [1.008, 5.719, 22.372], [-3.591, 3.705, 22.377], [-1.489, 7.074, 22.345]]}, "structure_relaxed_in_r2scan": {"lattice_angstrom": [[4.17, 6.778, 0.0], [-12.511, 6.778, 0.0], [5.41, -4.596, 38.299]], "species": ["B", "B", "B", "B", "B", "B", "B", "B", "B", "B", "Ru", "Ru", "Ru", "Ru", "Ru", "Ru", "Ru", "Ru", "Ru", "Ru", "B", "B", "B", "B", "B", "B", "B", "B", "B", "B", "B", "B", "B", "B", "B", "B", "B", "B", "B", "B", "Ru", "Ru", "Ru", "Ru", "Ru", "Ru", "Ru", "Ru", "Ru", "Ru", "B", "S", "S", "S", "S", "Cd", "S", "S", "Cd", "Cd", "S", "Cd", "S", "Cd", "Cd", "S", "Cd", "S", "Cd", "S", "S", "Cd", "Cd", "S", "Cd", "S", "Cd", "S", "Cd", "S", "Cd", "S", "Cd", "S", "Cd", "S", "Cd", "S", "Cd", "S", "Cd", "S", "Cd", "S", "Cd", "S", "Cd", "S", "Cd", "S", "Cd", "S", "Cd", "S", "Cd", "S", "Cd", "S", "Cd", "S", "Cd", "S", "Cd", "S", "Cd", "S", "Cd", "S", "Cd", "S", "Cd", "S", "Cd", "S", "Cd", "S", "Cd", "S", "Cd", "S", "Cd", "S", "Cd", "S", "Cd", "S", "S", "Cd", "S", "Cd", "S", "S", "Cd", "Cd", "Cd", "Cd", "Cd", "Cd", "S", "S", "S", "S", "S", "S", "S", "Cd", "B", "Ru", "Ru", "Ru", "Ru", "Ru", "Ru", "Ru", "Ru", "Ru", "Ru", "B", "B", "B", "B", "B", "B", "B", "B", "B", "B", "B", "B", "B", "B", "B", "B", "B", "B", "B", "B", "Ru", "Ru", "Ru", "Ru", "Ru", "Ru", "Ru", "Ru", "Ru", "Ru", "B", "B", "B", "B", "B", "B", "B", "B", "B", "B", "B", "B", "B", "B", "B", "B", "B", "B", "B", "B", "Ru", "Ru", "Ru", "Ru", "Ru", "Ru", "Ru", "Ru", "Ru", "Ru", "B", "B", "B", "B", "B", "B", "B", "B", "B", "B", "B", "B", "B", "B", "B", "B", "B", "B", "B", "B", "Ru", "Ru", "Ru", "Ru", "Ru", "Ru", "Ru", "Ru", "Ru", "Ru", "B", "B", "B", "B", "B", "B", "B", "B", "B", "B", "B", "B", "B", "B", "B", "B", "B", "B", "B", "B", "Ru", "Ru", "Ru", "Ru", "Ru", "Ru", "Ru", "Ru", "Ru", "Ru", "B", "B", "B", "B", "B", "B", "B", "B", "B", "B"], "cartesian_positions_angstrom": [[-8.707, 11.403, -15.461], [1.309, 5.972, -15.449], [-8.28, 6.698, -15.434], [-6.189, 10.08, -15.436], [-1.187, 7.359, -15.431], [-5.762, 5.336, -15.43], [-3.258, 3.971, -15.439], [-0.759, 2.588, -15.416], [-3.675, 8.735, -15.398], [-10.776, 8.027, -15.4], [-1.912, 0.895, -14.588], [-11.928, 6.346, -14.575], [-4.372, 2.263, -14.55], [0.223, 4.237, -14.519], [-4.785, 7.037, -14.536], [-7.339, 8.395, -14.525], [-9.407, 5.003, -14.53], [-2.265, 5.642, -14.531], [-6.896, 3.635, -14.49], [-9.845, 9.696, -14.473], [-8.742, 11.449, -13.628], [1.284, 6.014, -13.598], [-8.281, 6.694, -13.577], [-5.756, 5.358, -13.568], [-6.239, 10.098, -13.555], [-3.241, 3.954, -13.558], [-1.244, 7.389, -13.55], [-0.728, 2.565, -13.515], [-3.71, 8.735, -13.461], [-10.768, 7.998, -13.468], [-6.932, 11.706, -13.186], [3.081, 6.294, -13.196], [-6.45, 6.965, -13.164], [0.585, 7.617, -13.139], [-1.474, 4.182, -13.082], [-3.961, 5.584, -13.113], [-1.919, 8.98, -13.026], [-4.434, 10.368, -13.033], [1.024, 2.838, -12.982], [-8.967, 8.291, -12.94], [-4.964, 3.865, -12.386], [-0.428, 5.867, -12.38], [-7.442, 5.304, -12.319], [-5.491, 8.672, -12.294], [-2.459, 2.398, -12.324], [-7.965, 10.042, -12.287], [-9.934, 6.548, -12.236], [-2.928, 7.22, -12.248], [2.094, 4.619, -12.246], [0.002, 1.008, -12.244], [-8.496, 8.097, -11.094], [-8.547, 12.018, -10.913], [-4.071, 5.543, -10.967], [-4.658, 10.708, -10.969], [-6.856, 7.193, -10.712], [-0.344, 8.285, -10.766], [0.664, 5.463, -10.4], [-1.251, 1.711, -10.341], [-1.88, 4.381, -10.349], [1.268, 2.908, -10.172], [-9.938, 7.532, -10.055], [-6.381, 3.668, -10.05], [-2.666, 7.91, -9.882], [-7.014, 10.13, -9.803], [-6.228, 6.871, -8.054], [2.078, 4.021, -7.844], [2.135, 6.6, -8.216], [-2.054, 4.269, -7.779], [-2.067, 6.787, -7.67], [-6.306, 10.891, -7.589], [-6.205, 4.357, -7.662], [-10.406, 6.643, -7.602], [-4.104, 3.343, -6.622], [0.149, 7.57, -6.71], [-0.01, 3.327, -6.606], [-0.077, 0.743, -6.706], [-4.081, 10.126, -6.594], [-4.237, 7.615, -6.61], [-8.473, 10.059, -6.514], [-8.276, 7.542, -6.627], [0.0, 6.781, -4.214], [0.0, 4.226, -4.214], [0.0, 0.003, -4.214], [-8.341, 11.004, -4.214], [-4.17, 6.781, -4.214], [-4.17, 4.226, -4.214], [-8.341, 6.781, -4.214], [-4.17, 11.004, -4.214], [-2.085, 3.392, -3.01], [2.085, 7.615, -3.01], [2.085, 3.392, -3.01], [-10.426, 7.615, -3.01], [-6.256, 3.392, -3.01], [-2.085, 7.615, -3.01], [-6.256, 10.169, -3.01], [-6.256, 7.615, -3.01], [2.085, 6.781, -0.602], [2.085, 4.226, -0.602], [-10.426, 6.781, -0.602], [-6.256, 11.004, -0.602], [-2.085, 6.781, -0.602], [-2.085, 4.226, -0.602], [-6.256, 6.781, -0.602], [-6.256, 4.226, -0.602], [0.0, 3.392, 0.602], [0.0, 0.837, 0.602], [-8.341, 10.169, 0.602], [-8.341, 7.615, 0.602], [-4.17, 3.392, 0.602], [0.0, 7.615, 0.602], [-4.17, 10.169, 0.602], [-4.17, 7.615, 0.602], [0.0, 0.003, 3.01], [-8.341, 11.004, 3.01], [-8.341, 6.781, 3.01], [-4.17, 11.004, 3.01], [0.0, 6.781, 3.01], [0.0, 4.226, 3.01], [-4.17, 6.781, 3.01], [-4.17, 4.226, 3.01], [2.085, 3.392, 4.214], [-10.426, 7.615, 4.214], [-6.256, 10.169, 4.214], [-6.256, 7.615, 4.214], [-2.085, 3.392, 4.214], [2.085, 7.615, 4.214], [-6.256, 3.392, 4.214], [-2.085, 7.615, 4.214], [-10.385, 6.722, 6.598], [-6.226, 10.966, 6.682], [-6.233, 6.817, 6.673], [-6.338, 4.245, 6.645], [2.036, 6.675, 6.506], [2.094, 4.172, 6.655], [-2.121, 6.622, 6.548], [-2.156, 4.077, 6.7], [-8.364, 7.778, 7.648], [-4.359, 3.115, 7.638], [-0.062, 0.757, 7.579], [0.043, 3.295, 7.839], [-0.01, 7.392, 7.755], [-4.085, 7.599, 7.771], [-8.319, 10.331, 7.99], [-4.207, 10.151, 8.054], [-8.752, 7.349, 10.111], [-0.537, 0.57, 10.045], [0.54, 6.646, 10.188], [-3.294, 7.109, 10.158], [-1.446, 4.889, 10.2], [-1.613, 9.116, 10.29], [0.998, 2.714, 10.342], [-8.028, 4.491, 10.335], [-10.687, 5.858, 10.315], [-6.182, 8.142, 10.474], [-8.454, 10.629, 10.724], [-2.63, 2.762, 10.644], [-6.749, 9.806, 11.262], [-2.872, 10.094, 12.094], [-5.428, 11.372, 12.1], [0.008, 4.004, 12.09], [-10.0, 9.463, 12.183], [-7.89, 12.67, 12.182], [-5.046, 6.81, 12.211], [-2.538, 5.326, 12.271], [-0.47, 8.752, 12.285], [2.046, 7.368, 12.264], [-7.554, 8.079, 12.408], [0.962, 5.734, 12.962], [-8.596, 6.391, 12.918], [-11.079, 7.721, 12.989], [-6.076, 5.114, 12.965], [-3.974, 8.529, 12.976], [-6.508, 9.833, 13.039], [-1.054, 2.362, 13.0], [-1.501, 7.111, 13.011], [-3.588, 3.708, 13.037], [-9.022, 11.118, 13.138], [-0.357, 0.71, 13.38], [-7.876, 4.85, 13.415], [1.682, 4.122, 13.452], [-10.355, 6.116, 13.444], [-0.813, 5.501, 13.462], [-3.311, 6.886, 13.434], [-5.39, 3.49, 13.464], [-2.869, 2.087, 13.492], [-5.783, 8.232, 13.527], [-8.32, 9.55, 13.582], [-9.419, 7.82, 14.439], [-4.415, 5.165, 14.434], [0.591, 2.402, 14.406], [0.174, 7.161, 14.461], [2.682, 5.788, 14.447], [-2.336, 8.544, 14.459], [-4.829, 9.899, 14.457], [-1.89, 3.76, 14.476], [-6.919, 6.481, 14.476], [-7.317, 11.217, 14.51], [-0.364, 0.716, 15.322], [-7.868, 4.799, 15.335], [-10.369, 6.15, 15.348], [1.712, 4.105, 15.348], [-5.367, 3.463, 15.35], [-3.286, 6.843, 15.338], [-0.774, 5.474, 15.352], [-2.86, 2.078, 15.357], [-5.778, 8.191, 15.364], [-8.286, 9.522, 15.401], [-6.081, 5.058, 15.858], [-3.983, 8.46, 15.85], [-8.58, 6.413, 15.855], [-6.478, 9.798, 15.879], [-11.098, 7.76, 15.844], [-9.003, 11.151, 15.873], [-1.059, 2.331, 15.845], [1.012, 5.724, 15.854], [-3.568, 3.703, 15.844], [-1.496, 7.093, 15.845], [-2.853, 10.152, 16.781], [-4.932, 6.76, 16.766], [-5.362, 11.51, 16.784], [-7.43, 8.105, 16.804], [-7.879, 12.864, 16.787], [-9.939, 9.451, 16.782], [2.151, 7.433, 16.774], [0.07, 4.035, 16.774], [-0.347, 8.789, 16.775], [-2.449, 5.412, 16.777], [-6.078, 5.063, 17.697], [-3.987, 8.445, 17.688], [-8.584, 6.412, 17.697], [-6.482, 9.8, 17.707], [-11.089, 7.768, 17.695], [-8.999, 11.149, 17.705], [-1.07, 2.342, 17.686], [1.016, 5.724, 17.691], [-3.571, 3.702, 17.688], [-1.48, 7.089, 17.686], [-7.875, 4.788, 18.192], [-5.78, 8.167, 18.196], [-10.385, 6.143, 18.189], [-8.291, 9.526, 18.198], [-0.376, 0.719, 18.195], [1.719, 4.102, 18.196], [-2.87, 2.073, 18.188], [-0.781, 5.458, 18.183], [-5.368, 3.434, 18.184], [-3.285, 6.82, 18.179], [-6.929, 6.475, 19.115], [-4.83, 9.858, 19.11], [-9.434, 7.836, 19.117], [-7.331, 11.214, 19.12], [0.572, 2.409, 19.113], [2.673, 5.796, 19.119], [-1.918, 3.762, 19.109], [0.168, 7.155, 19.107], [-4.419, 5.126, 19.108], [-2.33, 8.509, 19.096], [-7.874, 4.782, 20.029], [-5.788, 8.166, 20.026], [-10.386, 6.145, 20.036], [-8.296, 9.527, 20.042], [-0.374, 0.723, 20.039], [1.716, 4.104, 20.04], [-2.868, 2.074, 20.034], [-0.777, 5.459, 20.027], [-5.37, 3.427, 20.029], [-3.279, 6.817, 20.022], [-6.078, 5.045, 20.528], [-3.987, 8.437, 20.51], [-8.578, 6.407, 20.528], [-6.491, 9.788, 20.524], [-11.085, 7.774, 20.537], [-8.996, 11.156, 20.542], [-1.073, 2.35, 20.54], [1.018, 5.736, 20.536], [-3.578, 3.7, 20.53], [-1.482, 7.09, 20.518], [-2.85, 10.138, 21.437], [-4.936, 6.74, 21.425], [-5.366, 11.501, 21.425], [-7.45, 8.102, 21.441], [-7.869, 12.866, 21.442], [-9.944, 9.472, 21.454], [2.147, 7.441, 21.459], [0.07, 4.05, 21.451], [-0.35, 8.792, 21.444], [-2.435, 5.396, 21.428], [-6.064, 5.034, 22.376], [-3.995, 8.434, 22.336], [-8.562, 6.384, 22.37], [-6.494, 9.787, 22.35], [-11.072, 7.767, 22.372], [-8.998, 11.161, 22.384], [-1.064, 2.358, 22.382], [1.019, 5.733, 22.385], [-3.584, 3.71, 22.382], [-1.488, 7.087, 22.353]]}}, {"contact_face": "(011)", "contact_strains_percent": [1.6, -5.4], "area_angstrom2": 84.8, "formula": "B90Cd47Ru50S52", "electron_barrier_eV": -0.11, "hole_barrier_eV": 2.27, "interface_energy_J_per_m2": 1.63, "rough_electron_barriers_at_the_semiconductors_upper_and_lower_faces_from_the_field_in_its_middle_eV": [-0.23, 0.01], "k_mesh": [4, 4, 1], "largest_force_eV_per_angstrom": 0.068, "relaxation_settled": true, "thickest_mixed_layer_angstrom": 0.0, "contact_atoms": 140, "contact_atoms_over_3.6_angstrom_from_the_semiconductors": 95, "structure_from_the_learned_potential": {"lattice_angstrom": [[4.17, 6.778, 0.0], [-8.341, 6.778, 0.0], [3.341, 1.491, 44.278]], "species": ["B", "B", "B", "B", "B", "B", "B", "B", "B", "B", "B", "B", "B", "B", "B", "B", "B", "B", "B", "B", "Ru", "Ru", "Ru", "Ru", "Ru", "Ru", "Ru", "Ru", "Ru", "Ru", "B", "B", "B", "B", "B", "S", "S", "S", "Cd", "S", "S", "Cd", "S", "S", "Cd", "S", "Cd", "Cd", "Cd", "S", "S", "S", "Cd", "Cd", "S", "S", "Cd", "S", "Cd", "Cd", "Cd", "S", "Cd", "S", "Cd", "S", "Cd", "S", "Cd", "S", "Cd", "S", "Cd", "S", "Cd", "S", "Cd", "S", "Cd", "S", "Cd", "S", "Cd", "S", "Cd", "S", "Cd", "S", "Cd", "S", "Cd", "S", "Cd", "S", "Cd", "S", "Cd", "S", "Cd", "S", "Cd", "S", "Cd", "S", "Cd", "S", "Cd", "S", "S", "S", "Cd", "Cd", "S", "Cd", "Cd", "Cd", "Cd", "S", "S", "S", "S", "Cd", "Cd", "S", "S", "Cd", "Cd", "Cd", "S", "S", "Cd", "S", "S", "S", "B", "B", "B", "B", "B", "Ru", "Ru", "Ru", "Ru", "Ru", "Ru", "Ru", "Ru", "Ru", "Ru", "B", "B", "B", "B", "B", "B", "B", "B", "B", "B", "B", "B", "B", "B", "B", "B", "B", "B", "B", "B", "Ru", "Ru", "Ru", "Ru", "Ru", "Ru", "Ru", "Ru", "Ru", "Ru", "B", "B", "B", "B", "B", "B", "B", "B", "B", "B", "B", "B", "B", "B", "B", "B", "B", "B", "B", "B", "Ru", "Ru", "Ru", "Ru", "Ru", "Ru", "Ru", "Ru", "Ru", "Ru", "B", "B", "B", "B", "B", "B", "B", "B", "B", "B", "B", "B", "B", "B", "B", "B", "B", "B", "B", "B", "Ru", "Ru", "Ru", "Ru", "Ru", "Ru", "Ru", "Ru", "Ru", "Ru"], "cartesian_positions_angstrom": [[-1.866, 8.357, -18.397], [-7.698, 6.987, -18.392], [-2.683, 11.064, -18.398], [-1.024, 5.641, -18.366], [-0.194, 2.918, -18.332], [1.74, 4.842, -17.707], [-4.096, 3.525, -17.706], [0.886, 7.561, -17.698], [-4.94, 6.195, -17.683], [-5.762, 8.929, -17.683], [-0.54, 8.605, -17.234], [-6.375, 7.245, -17.194], [1.129, 3.184, -17.18], [0.294, 5.897, -17.18], [-5.536, 4.549, -17.186], [2.201, 7.854, -16.476], [-2.77, 3.839, -16.445], [3.103, 5.211, -16.437], [-3.605, 6.5, -16.423], [-4.384, 9.202, -16.425], [-3.397, 10.994, -16.381], [-2.514, 8.259, -16.334], [-1.692, 5.57, -16.306], [-0.046, 0.212, -16.31], [-0.892, 2.828, -16.19], [1.227, 4.668, -15.67], [-0.478, 10.006, -15.667], [-5.501, 6.033, -15.638], [0.317, 7.41, -15.617], [-6.294, 8.698, -15.61], [-5.221, 10.497, -15.502], [-2.742, 2.381, -15.452], [2.267, 6.462, -15.345], [-4.343, 7.781, -15.329], [-3.562, 5.07, -15.265], [0.104, 1.462, -14.412], [-1.475, 8.428, -14.254], [-2.466, 5.547, -13.9], [-2.756, 11.117, -13.785], [-5.088, 7.603, -13.688], [1.563, 6.193, -13.682], [-0.535, 3.978, -13.649], [-4.04, 10.957, -11.562], [-4.244, 3.988, -11.556], [-4.103, 6.458, -11.432], [-0.03, 4.038, -11.224], [0.029, 6.554, -11.108], [-4.148, 13.394, -11.065], [-6.118, 10.068, -10.298], [-2.118, 7.53, -10.279], [-6.15, 7.532, -10.236], [2.098, 7.588, -10.167], [-2.027, 10.116, -10.168], [-2.282, 3.389, -10.155], [2.118, 4.183, -7.893], [-2.094, 10.968, -7.797], [-2.104, 6.747, -7.824], [-2.093, 4.197, -7.774], [-6.232, 6.746, -7.788], [2.099, 6.734, -7.734], [-4.18, 3.368, -6.583], [-0.015, 7.586, -6.641], [-4.184, 10.159, -6.592], [-4.16, 7.604, -6.626], [0.036, 3.396, -6.617], [0.024, 0.833, -6.628], [0.0, 6.781, -4.214], [0.0, 4.226, -4.214], [-4.17, 6.781, -4.214], [-4.17, 4.226, -4.214], [0.0, 0.003, -4.214], [-4.17, 11.004, -4.214], [-2.085, 3.392, -3.01], [2.085, 7.615, -3.01], [-2.085, 10.169, -3.01], [-2.085, 7.615, -3.01], [2.085, 3.392, -3.01], [-6.256, 7.615, -3.01], [2.085, 6.781, -0.602], [2.085, 4.226, -0.602], [-2.085, 6.781, -0.602], [-2.085, 4.226, -0.602], [-6.256, 6.781, -0.602], [-2.085, 11.004, -0.602], [0.0, 3.392, 0.602], [0.0, 0.837, 0.602], [-4.17, 3.392, 0.602], [0.0, 7.615, 0.602], [-4.17, 10.169, 0.602], [-4.17, 7.615, 0.602], [0.0, 0.003, 3.01], [-4.17, 11.004, 3.01], [0.0, 6.781, 3.01], [0.0, 4.226, 3.01], [-4.17, 6.781, 3.01], [-4.17, 4.226, 3.01], [2.085, 3.392, 4.214], [-6.256, 7.615, 4.214], [-2.085, 3.392, 4.214], [2.085, 7.615, 4.214], [-2.085, 10.169, 4.214], [-2.085, 7.615, 4.214], [-6.274, 6.761, 6.586], [-2.081, 10.98, 6.664], [2.113, 6.735, 6.561], [2.061, 4.182, 6.661], [-2.072, 6.736, 6.56], [-2.077, 4.19, 6.654], [0.02, 7.569, 7.74], [-4.155, 7.587, 7.749], [-4.155, 3.335, 7.814], [-4.18, 10.144, 7.805], [-0.013, 0.8, 7.826], [-0.023, 3.36, 7.874], [-4.077, 6.551, 10.019], [0.096, 6.772, 10.101], [4.004, 6.693, 10.185], [-4.109, 4.062, 10.291], [-4.259, 10.908, 10.292], [-0.004, 4.207, 10.333], [-6.222, 7.332, 11.143], [-2.122, 10.012, 11.24], [-6.323, 9.841, 11.268], [-2.064, 7.499, 11.258], [2.05, 7.691, 11.422], [-2.028, 3.436, 11.705], [-6.357, 6.41, 13.386], [-1.12, 6.914, 13.449], [-1.773, 10.44, 13.858], [0.584, 2.385, 13.852], [1.834, 7.543, 13.954], [-2.362, 4.506, 14.091], [-4.826, 12.28, 14.138], [-4.525, 8.162, 14.656], [-1.053, 4.771, 15.417], [-3.595, 12.842, 15.454], [-2.661, 10.19, 15.489], [-0.248, 2.039, 15.483], [-1.765, 7.497, 15.723], [-6.62, 7.933, 15.784], [0.086, 6.546, 15.85], [0.892, 3.81, 15.841], [-0.716, 9.287, 15.877], [-5.747, 5.189, 15.872], [-4.515, 9.629, 16.455], [-2.894, 4.301, 16.511], [-3.651, 7.017, 16.51], [2.956, 5.579, 16.518], [2.135, 8.343, 16.566], [-0.998, 3.335, 16.575], [-0.169, 0.601, 16.593], [-3.472, 11.439, 16.622], [-2.586, 8.792, 16.646], [-1.787, 6.015, 16.654], [0.975, 5.291, 17.373], [-5.696, 6.676, 17.369], [-6.528, 9.376, 17.366], [0.16, 8.015, 17.394], [-4.851, 3.965, 17.408], [-7.152, 7.691, 17.843], [0.359, 3.652, 17.866], [-2.134, 11.791, 17.89], [-0.441, 6.339, 17.903], [-1.258, 9.062, 17.914], [-4.37, 6.924, 18.55], [-5.203, 9.631, 18.553], [-3.533, 4.21, 18.575], [2.289, 5.556, 18.573], [1.468, 8.267, 18.585], [-3.256, 8.71, 18.857], [-4.106, 11.412, 18.843], [3.404, 7.327, 18.854], [-1.598, 3.274, 18.842], [-2.427, 5.982, 18.856], [-0.406, 7.79, 19.497], [-1.239, 10.513, 19.488], [-6.252, 6.448, 19.478], [1.254, 2.369, 19.45], [0.42, 5.073, 19.488], [0.696, 9.575, 19.762], [-4.311, 5.522, 19.754], [-5.14, 8.225, 19.745], [2.36, 4.148, 19.756], [1.53, 6.854, 19.764], [-2.383, 7.445, 20.449], [-3.216, 10.155, 20.45], [-4.051, 12.862, 20.449], [-0.71, 2.016, 20.442], [-1.549, 4.725, 20.456], [-3.812, 8.504, 20.937], [-4.645, 11.209, 20.934], [2.865, 7.143, 20.938], [-2.137, 3.077, 20.934], [-2.976, 5.792, 20.94], [-1.061, 7.73, 21.655], [-1.897, 10.44, 21.652], [-6.902, 6.375, 21.646], [0.606, 2.31, 21.636], [-0.226, 5.02, 21.652], [-5.799, 8.164, 21.919], [1.711, 4.097, 21.93], [0.88, 6.805, 21.935], [0.043, 9.515, 21.929], [-4.965, 5.45, 21.921], [-2.93, 7.237, 22.534], [-3.765, 9.947, 22.539], [-4.599, 12.659, 22.54], [-1.262, 1.817, 22.534], [-2.095, 4.526, 22.536], [-1.827, 9.025, 22.825], [-2.664, 11.736, 22.819], [-7.669, 7.671, 22.814], [-0.156, 3.602, 22.817], [-0.989, 6.315, 22.821], [-4.915, 6.904, 23.513], [-5.748, 9.613, 23.52], [1.763, 5.539, 23.535], [0.923, 8.256, 23.532], [-4.084, 4.188, 23.52], [-6.35, 7.959, 24.002], [1.165, 3.89, 24.017], [0.334, 6.606, 24.017], [-0.508, 9.312, 24.014], [-5.514, 5.25, 24.005], [-3.581, 7.188, 24.702], [-4.424, 9.896, 24.716], [3.095, 5.814, 24.724], [-1.915, 1.76, 24.71], [-2.75, 4.483, 24.7], [0.019, 0.826, 24.992], [-0.812, 3.55, 24.983], [-1.641, 6.263, 24.977], [-2.478, 8.968, 25.002], [-3.313, 11.667, 24.991], [-5.47, 6.713, 25.585], [-6.298, 9.398, 25.596], [1.224, 5.344, 25.631], [0.377, 8.065, 25.626], [-4.63, 4.003, 25.601]]}, "structure_relaxed_in_r2scan": {"lattice_angstrom": [[4.17, 6.778, 0.0], [-8.341, 6.778, 0.0], [3.328, 1.476, 44.265]], "species": ["B", "B", "B", "B", "B", "B", "B", "B", "B", "B", "B", "B", "B", "B", "B", "B", "B", "B", "B", "B", "Ru", "Ru", "Ru", "Ru", "Ru", "Ru", "Ru", "Ru", "Ru", "Ru", "B", "B", "B", "B", "B", "S", "S", "S", "Cd", "S", "S", "Cd", "S", "S", "Cd", "S", "Cd", "Cd", "Cd", "S", "S", "S", "Cd", "Cd", "S", "S", "Cd", "S", "Cd", "Cd", "Cd", "S", "Cd", "S", "Cd", "S", "Cd", "S", "Cd", "S", "Cd", "S", "Cd", "S", "Cd", "S", "Cd", "S", "Cd", "S", "Cd", "S", "Cd", "S", "Cd", "S", "Cd", "S", "Cd", "S", "Cd", "S", "Cd", "S", "Cd", "S", "Cd", "S", "Cd", "S", "Cd", "S", "Cd", "S", "Cd", "S", "Cd", "S", "S", "S", "Cd", "Cd", "S", "Cd", "Cd", "Cd", "Cd", "S", "S", "S", "S", "Cd", "Cd", "S", "S", "Cd", "Cd", "Cd", "S", "S", "Cd", "S", "S", "S", "B", "B", "B", "B", "B", "Ru", "Ru", "Ru", "Ru", "Ru", "Ru", "Ru", "Ru", "Ru", "Ru", "B", "B", "B", "B", "B", "B", "B", "B", "B", "B", "B", "B", "B", "B", "B", "B", "B", "B", "B", "B", "Ru", "Ru", "Ru", "Ru", "Ru", "Ru", "Ru", "Ru", "Ru", "Ru", "B", "B", "B", "B", "B", "B", "B", "B", "B", "B", "B", "B", "B", "B", "B", "B", "B", "B", "B", "B", "Ru", "Ru", "Ru", "Ru", "Ru", "Ru", "Ru", "Ru", "Ru", "Ru", "B", "B", "B", "B", "B", "B", "B", "B", "B", "B", "B", "B", "B", "B", "B", "B", "B", "B", "B", "B", "Ru", "Ru", "Ru", "Ru", "Ru", "Ru", "Ru", "Ru", "Ru", "Ru"], "cartesian_positions_angstrom": [[-1.852, 8.37, -18.384], [-7.69, 7.008, -18.364], [-2.665, 11.079, -18.4], [-1.011, 5.648, -18.346], [-0.178, 2.936, -18.325], [1.756, 4.84, -17.682], [-4.096, 3.536, -17.718], [0.898, 7.579, -17.68], [-4.913, 6.191, -17.666], [-5.748, 8.939, -17.652], [-0.538, 8.617, -17.237], [-6.364, 7.242, -17.163], [1.12, 3.203, -17.168], [0.31, 5.912, -17.16], [-5.55, 4.569, -17.193], [2.208, 7.842, -16.444], [-2.773, 3.852, -16.451], [3.107, 5.2, -16.383], [-3.586, 6.485, -16.396], [-4.368, 9.189, -16.4], [-3.41, 10.992, -16.42], [-2.516, 8.259, -16.339], [-1.684, 5.565, -16.293], [-0.03, 0.186, -16.288], [-0.895, 2.813, -16.214], [1.197, 4.669, -15.651], [-0.491, 10.025, -15.673], [-5.493, 6.016, -15.634], [0.306, 7.427, -15.618], [-6.295, 8.716, -15.583], [-5.206, 10.486, -15.485], [-2.744, 2.41, -15.46], [2.271, 6.451, -15.324], [-4.306, 7.753, -15.296], [-3.553, 5.04, -15.246], [0.09, 1.438, -14.388], [-1.466, 8.494, -14.209], [-2.465, 5.529, -13.871], [-2.797, 11.105, -13.814], [-5.137, 7.559, -13.69], [1.474, 6.193, -13.687], [-0.63, 3.881, -13.659], [-4.05, 11.0, -11.553], [-4.23, 4.004, -11.5], [-4.049, 6.484, -11.496], [-0.043, 4.103, -11.22], [0.04, 6.637, -11.26], [-4.132, 13.457, -11.128], [-6.142, 10.09, -10.344], [-2.088, 7.561, -10.277], [-6.13, 7.554, -10.247], [2.104, 7.613, -10.184], [-2.049, 10.144, -10.173], [-2.248, 3.412, -10.135], [2.117, 4.186, -7.897], [-2.098, 10.984, -7.779], [-2.093, 6.757, -7.85], [-2.089, 4.214, -7.737], [-6.228, 6.761, -7.822], [2.101, 6.735, -7.778], [-4.184, 3.36, -6.599], [-0.003, 7.585, -6.632], [-4.19, 10.154, -6.61], [-4.156, 7.605, -6.619], [0.045, 3.386, -6.635], [0.024, 0.827, -6.623], [0.0, 6.781, -4.214], [0.0, 4.226, -4.214], [-4.17, 6.781, -4.214], [-4.17, 4.226, -4.214], [0.0, 0.003, -4.214], [-4.17, 11.004, -4.214], [-2.085, 3.392, -3.01], [2.085, 7.615, -3.01], [-2.085, 10.169, -3.01], [-2.085, 7.615, -3.01], [2.085, 3.392, -3.01], [-6.256, 7.615, -3.01], [2.085, 6.781, -0.602], [2.085, 4.226, -0.602], [-2.085, 6.781, -0.602], [-2.085, 4.226, -0.602], [-6.256, 6.781, -0.602], [-2.085, 11.004, -0.602], [0.0, 3.392, 0.602], [0.0, 0.837, 0.602], [-4.17, 3.392, 0.602], [0.0, 7.615, 0.602], [-4.17, 10.169, 0.602], [-4.17, 7.615, 0.602], [0.0, 0.003, 3.01], [-4.17, 11.004, 3.01], [0.0, 6.781, 3.01], [0.0, 4.226, 3.01], [-4.17, 6.781, 3.01], [-4.17, 4.226, 3.01], [2.085, 3.392, 4.214], [-6.256, 7.615, 4.214], [-2.085, 3.392, 4.214], [2.085, 7.615, 4.214], [-2.085, 10.169, 4.214], [-2.085, 7.615, 4.214], [-6.266, 6.746, 6.604], [-2.087, 10.968, 6.662], [2.119, 6.719, 6.576], [2.065, 4.171, 6.655], [-2.07, 6.726, 6.577], [-2.07, 4.184, 6.644], [0.025, 7.573, 7.722], [-4.15, 7.58, 7.744], [-4.149, 3.338, 7.839], [-4.184, 10.13, 7.851], [-0.008, 0.795, 7.812], [-0.018, 3.353, 7.912], [-4.058, 6.556, 10.047], [0.111, 6.798, 10.108], [4.04, 6.676, 10.194], [-4.097, 4.065, 10.291], [-4.29, 10.893, 10.315], [0.018, 4.232, 10.331], [-6.204, 7.354, 11.128], [-2.125, 10.056, 11.291], [-6.345, 9.881, 11.449], [-2.049, 7.531, 11.24], [2.086, 7.694, 11.388], [-1.992, 3.428, 11.732], [-6.343, 6.408, 13.382], [-1.032, 6.875, 13.415], [-1.715, 10.434, 13.873], [0.699, 2.438, 13.844], [1.878, 7.474, 13.978], [-2.346, 4.551, 14.041], [-4.73, 12.299, 14.051], [-4.526, 8.211, 14.668], [-1.066, 4.766, 15.424], [-3.578, 12.855, 15.45], [-2.673, 10.202, 15.482], [-0.284, 2.066, 15.448], [-1.77, 7.502, 15.731], [-6.613, 7.947, 15.76], [0.091, 6.556, 15.855], [0.889, 3.822, 15.844], [-0.708, 9.292, 15.889], [-5.725, 5.182, 15.885], [-4.54, 9.652, 16.463], [-2.912, 4.308, 16.496], [-3.645, 7.034, 16.521], [2.947, 5.593, 16.484], [2.141, 8.358, 16.601], [-1.013, 3.336, 16.544], [-0.182, 0.619, 16.559], [-3.486, 11.451, 16.585], [-2.606, 8.809, 16.627], [-1.797, 6.015, 16.627], [0.962, 5.277, 17.37], [-5.699, 6.665, 17.378], [-6.54, 9.386, 17.36], [0.163, 8.013, 17.398], [-4.869, 3.961, 17.418], [-7.171, 7.683, 17.819], [0.328, 3.653, 17.856], [-2.164, 11.801, 17.882], [-0.453, 6.341, 17.905], [-1.288, 9.055, 17.91], [-4.391, 6.92, 18.544], [-5.214, 9.618, 18.547], [-3.541, 4.203, 18.56], [2.275, 5.546, 18.538], [1.45, 8.268, 18.587], [-3.266, 8.698, 18.863], [-4.117, 11.398, 18.832], [3.404, 7.313, 18.838], [-1.604, 3.274, 18.848], [-2.427, 5.972, 18.852], [-0.43, 7.793, 19.503], [-1.254, 10.52, 19.484], [-6.274, 6.454, 19.482], [1.231, 2.373, 19.43], [0.405, 5.081, 19.491], [0.68, 9.574, 19.754], [-4.324, 5.521, 19.743], [-5.159, 8.221, 19.731], [2.342, 4.146, 19.741], [1.518, 6.853, 19.749], [-2.398, 7.439, 20.44], [-3.226, 10.154, 20.444], [-4.06, 12.854, 20.441], [-0.722, 2.012, 20.434], [-1.559, 4.722, 20.449], [-3.827, 8.504, 20.932], [-4.656, 11.203, 20.926], [2.857, 7.138, 20.928], [-2.151, 3.075, 20.934], [-2.99, 5.789, 20.939], [-1.072, 7.727, 21.653], [-1.906, 10.432, 21.65], [-6.908, 6.368, 21.644], [0.598, 2.303, 21.627], [-0.232, 5.015, 21.647], [-5.801, 8.156, 21.919], [1.713, 4.084, 21.925], [0.881, 6.792, 21.932], [0.041, 9.502, 21.926], [-4.97, 5.441, 21.917], [-2.949, 7.237, 22.528], [-3.78, 9.948, 22.535], [-4.612, 12.661, 22.535], [-1.277, 1.821, 22.534], [-2.108, 4.532, 22.533], [-1.834, 9.02, 22.83], [-2.672, 11.732, 22.821], [-7.677, 7.669, 22.815], [-0.162, 3.598, 22.806], [-0.996, 6.314, 22.811], [-4.927, 6.905, 23.515], [-5.75, 9.608, 23.525], [1.762, 5.535, 23.524], [0.916, 8.25, 23.536], [-4.095, 4.182, 23.522], [-6.359, 7.964, 24.01], [1.156, 3.886, 24.015], [0.335, 6.601, 24.02], [-0.512, 9.308, 24.022], [-5.522, 5.252, 24.01], [-3.585, 7.189, 24.703], [-4.422, 9.892, 24.724], [3.094, 5.81, 24.725], [-1.915, 1.751, 24.717], [-2.754, 4.479, 24.701], [0.026, 0.809, 25.001], [-0.813, 3.539, 24.962], [-1.637, 6.264, 24.955], [-2.477, 8.962, 25.021], [-3.309, 11.653, 24.986], [-5.482, 6.729, 25.592], [-6.307, 9.42, 25.6], [1.208, 5.337, 25.603], [0.375, 8.051, 25.63], [-4.645, 4.012, 25.604]]}}, {"contact_face": "(011)", "contact_strains_percent": [1.4, -5.2], "area_angstrom2": 84.8, "formula": "B90Cd42Ru50S45", "electron_barrier_eV": 0.19, "hole_barrier_eV": 1.97, "interface_energy_J_per_m2": 1.63, "rough_electron_barriers_at_the_semiconductors_upper_and_lower_faces_from_the_field_in_its_middle_eV": [0.01, 0.37], "depth_of_the_deepest_atom_whose_bonding_differs_from_the_bulks_angstrom": 3.6, "k_mesh": [4, 2, 1], "largest_force_eV_per_angstrom": 0.038, "relaxation_settled": true, "thickest_mixed_layer_angstrom": 0.0, "contact_atoms": 140, "contact_atoms_over_3.6_angstrom_from_the_semiconductors": 97, "structure_from_the_learned_potential": {"lattice_angstrom": [[0.0, 6.778, 0.0], [-12.511, 0.0, 0.0], [-1.019, -0.972, 40.559]], "species": ["B", "B", "B", "B", "B", "B", "B", "B", "B", "B", "B", "B", "B", "B", "B", "B", "B", "Ru", "B", "B", "Ru", "Ru", "B", "Ru", "Ru", "Ru", "Ru", "Ru", "Ru", "Ru", "B", "B", "B", "B", "B", "S", "S", "Cd", "S", "Cd", "S", "S", "Cd", "S", "S", "S", "Cd", "Cd", "Cd", "Cd", "S", "Cd", "S", "Cd", "S", "Cd", "S", "Cd", "S", "Cd", "S", "Cd", "S", "Cd", "S", "Cd", "S", "Cd", "S", "Cd", "S", "Cd", "S", "Cd", "S", "Cd", "S", "Cd", "S", "Cd", "S", "Cd", "S", "Cd", "S", "Cd", "S", "Cd", "S", "Cd", "S", "Cd", "S", "Cd", "S", "Cd", "S", "S", "Cd", "S", "Cd", "Cd", "S", "Cd", "Cd", "S", "S", "Cd", "S", "S", "S", "Cd", "S", "Cd", "Cd", "Cd", "S", "Cd", "Cd", "S", "S", "S", "B", "B", "B", "B", "B", "Ru", "Ru", "Ru", "Ru", "Ru", "Ru", "Ru", "Ru", "B", "Ru", "Ru", "B", "B", "B", "B", "B", "B", "B", "B", "B", "B", "B", "B", "B", "B", "B", "B", "B", "B", "B", "Ru", "Ru", "Ru", "Ru", "Ru", "Ru", "Ru", "Ru", "Ru", "Ru", "B", "B", "B", "B", "B", "B", "B", "B", "B", "B", "B", "B", "B", "B", "B", "B", "B", "B", "B", "B", "Ru", "Ru", "Ru", "Ru", "Ru", "Ru", "Ru", "Ru", "Ru", "Ru", "B", "B", "B", "B", "B", "B", "B", "B", "B", "B", "B", "B", "B", "B", "B", "B", "B", "B", "B", "B", "Ru", "Ru", "Ru", "Ru", "Ru", "Ru", "Ru", "Ru", "Ru", "Ru"], "cartesian_positions_angstrom": [[-8.418, 5.541, -14.916], [-5.908, 0.114, -14.936], [-0.901, 2.812, -14.9], [-10.922, 4.177, -14.891], [-3.41, 1.469, -14.891], [-3.172, 4.319, -14.218], [-5.688, 2.939, -14.219], [-10.692, 0.244, -14.181], [-8.167, 1.608, -14.199], [-0.675, 5.677, -14.172], [-1.403, 4.059, -13.729], [-6.424, 1.335, -13.717], [-8.922, -0.009, -13.701], [-3.92, 2.723, -13.706], [-11.425, 5.409, -13.667], [-3.714, 5.571, -12.967], [-6.252, 4.197, -12.958], [-5.654, 6.222, -12.961], [-1.234, 0.149, -12.905], [-8.732, 2.857, -12.906], [-10.672, 3.523, -12.88], [-8.166, 4.91, -12.875], [-11.25, 1.5, -12.823], [-0.681, 2.175, -12.832], [-3.181, 0.85, -12.832], [-2.819, 3.819, -12.169], [-10.341, -0.25, -12.17], [-5.363, 2.463, -12.181], [-7.887, 1.1, -12.169], [-12.939, 5.139, -12.108], [-4.811, 4.504, -12.003], [-12.367, 0.449, -11.759], [-9.857, 1.859, -11.749], [-2.413, 5.932, -11.738], [-7.341, 3.233, -11.745], [-0.984, 3.163, -10.801], [-7.897, 4.495, -10.543], [-5.818, 0.203, -10.391], [-3.076, 0.271, -10.431], [-10.572, 4.082, -10.244], [-9.295, 1.119, -10.163], [-12.348, -0.238, -10.055], [-4.28, 3.594, -9.727], [-2.243, 4.144, -7.93], [-6.128, 4.102, -7.834], [-10.483, 4.213, -7.755], [-1.955, 6.656, -7.996], [-10.455, -0.01, -7.795], [-6.198, 6.601, -7.545], [-8.306, 3.389, -6.66], [-8.323, 0.814, -6.642], [-4.13, 3.282, -6.477], [-4.042, 0.756, -6.659], [-12.666, 3.417, -6.653], [-12.539, 0.855, -6.632], [-4.17, 0.003, -4.214], [-4.17, 4.226, -4.214], [-12.511, 0.003, -4.214], [-12.511, 4.226, -4.214], [-8.341, 0.003, -4.214], [-8.341, 4.226, -4.214], [-6.256, 3.392, -3.01], [-6.256, 0.837, -3.01], [-2.085, 3.392, -3.01], [-2.085, 0.837, -3.01], [-10.426, 3.392, -3.01], [-10.426, 0.837, -3.01], [-2.085, 0.003, -0.602], [-2.085, 4.226, -0.602], [-10.426, 0.003, -0.602], [-10.426, 4.226, -0.602], [-6.256, 0.003, -0.602], [-6.256, 4.226, -0.602], [-4.17, 3.392, 0.602], [-4.17, 0.837, 0.602], [-12.511, 3.392, 0.602], [-12.511, 0.837, 0.602], [-8.341, 3.392, 0.602], [-8.341, 0.837, 0.602], [-12.511, 0.003, 3.01], [-12.511, 4.226, 3.01], [-8.341, 0.003, 3.01], [-8.341, 4.226, 3.01], [-4.17, 0.003, 3.01], [-4.17, 4.226, 3.01], [-2.085, 3.392, 4.214], [-2.085, 0.837, 4.214], [-10.426, 3.392, 4.214], [-10.426, 0.837, 4.214], [-6.256, 3.392, 4.214], [-6.256, 0.837, 4.214], [-10.373, -0.024, 6.6], [-10.369, 4.192, 6.667], [-6.338, -0.035, 6.586], [-6.305, 4.185, 6.648], [-2.113, -0.049, 6.554], [-2.042, 4.191, 6.632], [-0.015, 0.832, 7.681], [-4.166, 3.352, 7.711], [-4.204, 0.806, 7.699], [-12.465, 3.377, 7.837], [-8.333, 3.328, 7.936], [-8.346, 0.766, 7.938], [-0.079, 6.7, 9.984], [-4.176, 6.717, 10.038], [-4.104, 4.179, 10.125], [-12.472, 4.182, 10.279], [-8.33, 6.651, 10.351], [-8.273, 4.092, 10.43], [-10.554, 0.765, 11.25], [-2.142, 0.803, 11.286], [-6.079, 3.223, 11.381], [-6.151, 0.702, 11.43], [-2.092, 3.378, 11.454], [-10.436, 3.313, 11.549], [-11.894, 0.14, 13.264], [-4.37, 3.877, 13.552], [-5.827, 6.544, 13.737], [-2.64, 0.816, 13.74], [-0.855, 3.414, 13.827], [-8.424, 5.936, 13.924], [-10.213, 3.096, 14.178], [-8.946, 0.371, 15.175], [-1.462, 4.507, 15.163], [-3.962, 3.133, 15.213], [-6.541, 1.829, 15.452], [-11.495, 5.898, 15.464], [-3.454, 5.232, 15.59], [-0.893, 6.6, 15.607], [-5.916, 3.894, 15.631], [-8.486, 2.478, 15.644], [-10.879, 1.228, 15.638], [-10.649, 4.12, 16.239], [-0.633, 2.758, 16.238], [-8.154, 5.466, 16.305], [-5.044, 2.122, 16.306], [-3.134, 1.452, 16.306], [-5.659, 0.106, 16.342], [-2.568, 3.48, 16.325], [-0.096, 4.807, 16.366], [-10.058, 6.191, 16.395], [-7.612, 0.728, 16.415], [-2.393, 6.351, 17.12], [-7.373, 3.607, 17.15], [-12.384, 0.916, 17.141], [-4.887, 5.008, 17.152], [-9.885, 2.265, 17.206], [-3.117, 4.739, 17.62], [-5.629, 3.382, 17.654], [-0.645, 6.078, 17.649], [-10.641, 0.643, 17.666], [-8.12, 2.002, 17.684], [-0.404, 2.151, 18.317], [-2.901, 0.8, 18.33], [-7.905, 4.844, 18.356], [-10.416, 3.514, 18.35], [-5.398, 6.225, 18.357], [-2.358, 2.89, 18.612], [-12.381, 4.227, 18.606], [-4.859, 1.547, 18.635], [-7.375, 0.154, 18.636], [-9.866, 5.582, 18.624], [-2.061, 5.83, 19.239], [-12.074, 0.405, 19.24], [-4.554, 4.477, 19.233], [-7.058, 3.115, 19.255], [-9.568, 1.764, 19.262], [-4.018, 6.566, 19.519], [-1.523, 1.139, 19.514], [-6.521, 5.195, 19.529], [-9.028, 3.842, 19.532], [-11.54, 2.487, 19.522], [-1.304, 3.987, 20.213], [-11.321, 5.335, 20.217], [-3.796, 2.637, 20.214], [-6.306, 1.268, 20.223], [-8.816, -0.089, 20.227], [-2.064, 2.383, 20.696], [-12.08, 3.734, 20.702], [-4.568, 1.032, 20.704], [-7.076, 6.444, 20.712], [-9.585, 5.087, 20.71], [-1.848, 5.218, 21.413], [-11.866, 6.569, 21.416], [-4.351, 3.864, 21.413], [-6.856, 2.503, 21.42], [-9.366, 1.145, 21.425], [-1.322, 0.518, 21.7], [-11.336, 1.87, 21.701], [-3.82, 5.942, 21.692], [-6.324, 4.582, 21.696], [-8.832, 3.225, 21.699], [-1.001, 3.484, 22.3], [-11.015, 4.838, 22.305], [-3.5, 2.131, 22.299], [-6.004, 0.773, 22.304], [-8.514, 6.192, 22.304], [-2.967, 4.21, 22.58], [-0.472, 5.562, 22.591], [-5.47, 2.853, 22.583], [-7.978, 1.494, 22.578], [-10.485, 0.139, 22.591], [-0.259, 1.617, 23.304], [-10.272, 2.974, 23.3], [-2.756, 0.267, 23.296], [-5.252, 5.687, 23.287], [-7.763, 4.327, 23.286], [-1.024, 0.012, 23.787], [-11.036, 1.371, 23.788], [-3.516, 5.44, 23.774], [-6.022, 4.086, 23.777], [-8.534, 2.726, 23.775], [-0.797, 2.865, 24.484], [-10.821, 4.223, 24.484], [-3.301, 1.511, 24.477], [-5.801, 0.159, 24.471], [-8.315, 5.576, 24.47], [-0.27, 4.952, 24.777], [-10.279, 6.309, 24.772], [-2.761, 3.595, 24.754], [-5.267, 2.239, 24.756], [-7.773, 0.884, 24.738], [-12.48, 1.101, 25.386], [-9.972, 2.474, 25.384], [-2.471, 6.539, 25.387], [-4.954, 5.193, 25.363], [-7.483, 3.815, 25.358]]}, "structure_relaxed_in_r2scan": {"lattice_angstrom": [[0.0, 6.778, 0.0], [-12.511, 0.0, 0.0], [-0.989, -0.992, 40.592]], "species": ["B", "B", "B", "B", "B", "B", "B", "B", "B", "B", "B", "B", "B", "B", "B", "B", "B", "Ru", "B", "B", "Ru", "Ru", "B", "Ru", "Ru", "Ru", "Ru", "Ru", "Ru", "Ru", "B", "B", "B", "B", "B", "S", "S", "Cd", "S", "Cd", "S", "S", "Cd", "S", "S", "S", "Cd", "Cd", "Cd", "Cd", "S", "Cd", "S", "Cd", "S", "Cd", "S", "Cd", "S", "Cd", "S", "Cd", "S", "Cd", "S", "Cd", "S", "Cd", "S", "Cd", "S", "Cd", "S", "Cd", "S", "Cd", "S", "Cd", "S", "Cd", "S", "Cd", "S", "Cd", "S", "Cd", "S", "Cd", "S", "Cd", "S", "Cd", "S", "Cd", "S", "Cd", "S", "S", "Cd", "S", "Cd", "Cd", "S", "Cd", "Cd", "S", "S", "Cd", "S", "S", "S", "Cd", "S", "Cd", "Cd", "Cd", "S", "Cd", "Cd", "S", "S", "S", "B", "B", "B", "B", "B", "Ru", "Ru", "Ru", "Ru", "Ru", "Ru", "Ru", "Ru", "B", "Ru", "Ru", "B", "B", "B", "B", "B", "B", "B", "B", "B", "B", "B", "B", "B", "B", "B", "B", "B", "B", "B", "Ru", "Ru", "Ru", "Ru", "Ru", "Ru", "Ru", "Ru", "Ru", "Ru", "B", "B", "B", "B", "B", "B", "B", "B", "B", "B", "B", "B", "B", "B", "B", "B", "B", "B", "B", "B", "Ru", "Ru", "Ru", "Ru", "Ru", "Ru", "Ru", "Ru", "Ru", "Ru", "B", "B", "B", "B", "B", "B", "B", "B", "B", "B", "B", "B", "B", "B", "B", "B", "B", "B", "B", "B", "Ru", "Ru", "Ru", "Ru", "Ru", "Ru", "Ru", "Ru", "Ru", "Ru"], "cartesian_positions_angstrom": [[-8.436, 5.56, -14.928], [-5.933, 0.134, -14.964], [-0.921, 2.829, -14.915], [-10.942, 4.208, -14.91], [-3.437, 1.48, -14.89], [-3.184, 4.336, -14.239], [-5.716, 2.95, -14.235], [-10.72, 0.272, -14.188], [-8.18, 1.644, -14.221], [-0.685, 5.681, -14.174], [-1.42, 4.067, -13.763], [-6.446, 1.331, -13.752], [-8.951, 0.001, -13.748], [-3.953, 2.733, -13.723], [-11.431, 5.423, -13.675], [-3.738, 5.571, -12.969], [-6.258, 4.205, -12.937], [-5.672, 6.219, -13.013], [-1.235, 0.153, -12.916], [-8.747, 2.868, -12.892], [-10.678, 3.53, -12.94], [-8.173, 4.932, -12.894], [-11.248, 1.516, -12.798], [-0.674, 2.17, -12.894], [-3.219, 0.845, -12.833], [-2.831, 3.816, -12.193], [-10.318, -0.246, -12.197], [-5.385, 2.433, -12.211], [-7.9, 1.071, -12.221], [-12.938, 5.119, -12.116], [-4.818, 4.507, -11.998], [-12.359, 0.446, -11.774], [-9.864, 1.868, -11.73], [-2.42, 5.942, -11.76], [-7.345, 3.229, -11.768], [-1.029, 3.157, -10.842], [-7.847, 4.439, -10.501], [-5.748, 0.193, -10.424], [-3.052, 0.243, -10.419], [-10.462, 4.089, -10.292], [-9.281, 0.963, -10.213], [-12.371, -0.288, -10.07], [-4.372, 3.477, -9.73], [-2.234, 4.115, -7.935], [-6.105, 4.144, -7.76], [-10.473, 4.234, -7.761], [-1.903, 6.626, -8.03], [-10.451, 0.023, -7.862], [-6.169, 6.653, -7.529], [-8.307, 3.399, -6.681], [-8.32, 0.828, -6.63], [-4.094, 3.28, -6.477], [-3.992, 0.757, -6.645], [-12.652, 3.417, -6.674], [-12.517, 0.857, -6.628], [-4.17, 0.003, -4.214], [-4.17, 4.226, -4.214], [-12.511, 0.003, -4.214], [-12.511, 4.226, -4.214], [-8.341, 0.003, -4.214], [-8.341, 4.226, -4.214], [-6.256, 3.392, -3.01], [-6.256, 0.837, -3.01], [-2.085, 3.392, -3.01], [-2.085, 0.837, -3.01], [-10.426, 3.392, -3.01], [-10.426, 0.837, -3.01], [-2.085, 0.003, -0.602], [-2.085, 4.226, -0.602], [-10.426, 0.003, -0.602], [-10.426, 4.226, -0.602], [-6.256, 0.003, -0.602], [-6.256, 4.226, -0.602], [-4.17, 3.392, 0.602], [-4.17, 0.837, 0.602], [-12.511, 3.392, 0.602], [-12.511, 0.837, 0.602], [-8.341, 3.392, 0.602], [-8.341, 0.837, 0.602], [-12.511, 0.003, 3.01], [-12.511, 4.226, 3.01], [-8.341, 0.003, 3.01], [-8.341, 4.226, 3.01], [-4.17, 0.003, 3.01], [-4.17, 4.226, 3.01], [-2.085, 3.392, 4.214], [-2.085, 0.837, 4.214], [-10.426, 3.392, 4.214], [-10.426, 0.837, 4.214], [-6.256, 3.392, 4.214], [-6.256, 0.837, 4.214], [-10.384, -0.021, 6.615], [-10.379, 4.198, 6.659], [-6.363, -0.03, 6.598], [-6.324, 4.195, 6.641], [-2.126, -0.042, 6.564], [-2.054, 4.204, 6.621], [-0.03, 0.849, 7.667], [-4.178, 3.373, 7.72], [-4.225, 0.832, 7.672], [-12.479, 3.391, 7.852], [-8.348, 3.338, 7.959], [-8.364, 0.777, 7.95], [-0.131, 6.747, 9.994], [-4.227, 6.761, 10.026], [-4.14, 4.225, 10.113], [-12.49, 4.226, 10.266], [-8.382, 6.681, 10.398], [-8.303, 4.128, 10.431], [-10.609, 0.818, 11.242], [-2.199, 0.868, 11.235], [-6.11, 3.281, 11.418], [-6.194, 0.761, 11.406], [-2.129, 3.439, 11.465], [-10.472, 3.365, 11.603], [-11.929, 0.178, 13.272], [-4.423, 3.964, 13.564], [-5.928, 6.62, 13.766], [-2.591, 0.823, 13.743], [-0.865, 3.464, 13.774], [-8.478, 5.967, 13.875], [-10.201, 3.058, 14.184], [-8.934, 0.388, 15.167], [-1.463, 4.487, 15.176], [-3.962, 3.112, 15.182], [-6.527, 1.821, 15.438], [-11.49, 5.918, 15.463], [-3.474, 5.225, 15.598], [-0.889, 6.597, 15.614], [-5.902, 3.921, 15.653], [-8.467, 2.523, 15.652], [-10.855, 1.257, 15.669], [-10.636, 4.14, 16.297], [-0.633, 2.729, 16.248], [-8.132, 5.469, 16.278], [-5.04, 2.119, 16.273], [-3.137, 1.438, 16.343], [-5.638, 0.114, 16.395], [-2.579, 3.453, 16.293], [-0.091, 4.786, 16.336], [-10.039, 6.196, 16.374], [-7.599, 0.736, 16.384], [-2.382, 6.342, 17.122], [-7.345, 3.612, 17.163], [-12.362, 0.881, 17.148], [-4.871, 5.012, 17.172], [-9.857, 2.284, 17.222], [-3.105, 4.708, 17.616], [-5.605, 3.358, 17.651], [-0.651, 6.054, 17.652], [-10.617, 0.65, 17.678], [-8.099, 2.002, 17.687], [-0.393, 2.135, 18.301], [-2.894, 0.768, 18.329], [-7.889, 4.842, 18.333], [-10.396, 3.517, 18.352], [-5.378, 6.204, 18.376], [-2.355, 2.873, 18.614], [-12.378, 4.213, 18.601], [-4.856, 1.535, 18.64], [-7.35, 0.164, 18.635], [-9.856, 5.596, 18.627], [-2.048, 5.802, 19.256], [-12.064, 0.392, 19.25], [-4.54, 4.451, 19.251], [-7.051, 3.108, 19.274], [-9.555, 1.758, 19.27], [-4.002, 6.548, 19.525], [-1.517, 1.116, 19.513], [-6.51, 5.186, 19.529], [-9.013, 3.844, 19.526], [-11.53, 2.471, 19.516], [-1.295, 3.964, 20.216], [-11.314, 5.322, 20.208], [-3.785, 2.618, 20.228], [-6.295, 1.264, 20.23], [-8.804, -0.092, 20.227], [-2.055, 2.363, 20.703], [-12.076, 3.723, 20.697], [-4.558, 1.016, 20.714], [-7.072, 6.435, 20.713], [-9.576, 5.086, 20.71], [-1.839, 5.202, 21.42], [-11.859, 6.557, 21.417], [-4.341, 3.852, 21.423], [-6.845, 2.496, 21.428], [-9.357, 1.138, 21.427], [-1.312, 0.51, 21.706], [-11.328, 1.87, 21.702], [-3.804, 5.938, 21.7], [-6.307, 4.588, 21.706], [-8.816, 3.225, 21.696], [-0.995, 3.462, 22.309], [-11.014, 4.82, 22.304], [-3.5, 2.113, 22.319], [-6.006, 0.752, 22.311], [-8.518, 6.174, 22.31], [-2.961, 4.196, 22.59], [-0.466, 5.548, 22.601], [-5.466, 2.842, 22.592], [-7.976, 1.485, 22.585], [-10.483, 0.13, 22.592], [-0.25, 1.607, 23.314], [-10.262, 2.971, 23.311], [-2.748, 0.25, 23.315], [-5.239, 5.683, 23.3], [-7.755, 4.319, 23.297], [-1.018, 0.007, 23.798], [-11.023, 1.366, 23.79], [-3.503, 5.425, 23.785], [-6.013, 4.076, 23.79], [-8.529, 2.721, 23.778], [-0.78, 2.862, 24.506], [-10.81, 4.222, 24.497], [-3.291, 1.496, 24.502], [-5.792, 0.154, 24.487], [-8.303, 5.571, 24.48], [-0.256, 4.968, 24.783], [-10.259, 6.315, 24.77], [-2.74, 3.587, 24.753], [-5.251, 2.238, 24.762], [-7.758, 0.893, 24.732], [-12.456, 1.09, 25.396], [-9.961, 2.465, 25.397], [-2.469, 6.513, 25.405], [-4.95, 5.169, 25.37], [-7.465, 3.8, 25.37]]}}], "notes_on_the_results": {"notes": ["in cells 1, 2 and 3 the two interfaces together are rich in the semiconductor's anions, as the search could choose among a face's endings and add atoms; a real contact with fewer to draw on could have another barrier", "at electron barriers under 0.18 eV the Fermi level is inside r²SCAN's own conduction band, whose electrons may hold the barrier up", "the search could add or remove atoms at the chemical potentials given, as if from a reservoir, and the interface energy includes what that gained; had the two crystals been their only source, with pure elements left over, the same cells would give 2.33 J/m², or less if those elements reacted in turn", "the calculated gap is 0.2 to 0.4 eV narrower than the measured one"]}, "run_times": ["structure search with the learned potential PET-MAD, 8 runs (227 to 308 atoms): 1,335 to 2,594 s each on 16 vCPUs (AMD EPYC).", "r²SCAN relaxation in our DFT code, 2 runs (293 to 297 atoms): 359 to 400 s each on 60 vCPUs (AMD EPYC).", "r²SCAN single point in our DFT code (293 atoms): 460 s on 60 vCPUs (AMD EPYC).", "r²SCAN single point in our DFT code, 2 runs (239 to 297 atoms): 200 to 303 s each on 60 vCPUs (AMD EPYC).", "r²SCAN relaxation in our DFT code, 2 runs (227 to 239 atoms): 475 to 660 s each on 16 vCPUs (Intel Xeon).", "r²SCAN single point in our DFT code (227 atoms): 336 s on 16 vCPUs (AMD EPYC)."]}